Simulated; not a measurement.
{"material": "Bi in Al at 700 K", "family": "solutes at the grain boundaries of a chip's metals", "design": {"metal": "Al", "solute": "Bi", "kelvin": 700}, "subject": "A solute's segregation to high-angle grain boundaries of a metal", "method": "The DFT code: r²SCAN with PAW at 420 eV and Gaussian smearing of 0.2 eV, extrapolated to none, with spin where the host is Ni, and a starting spin on solutes that may keep one. One solute lies in a cube of 108 atoms, or at one of three high-angle boundaries in a periodic bicrystal of 88 to 100. The learned potential PET-OMat (or PET-MAD, for O and F in Ni) picks up to four sites at each, and DFT relaxes them. The boundaries' widths, the harmonic vibrations and the thermal expansion come from such a potential. White and Coghlan's isotherm combines the sites. Each energy is corrected, from DFT's stress, for the strain that the cell would release if the grain could swell or the boundary widen. The boundary's stiffness is the potential's.", "check_against_measurements": {"summary": "Fourteen pairs, eleven in Cu or Ni and one each in Al, Pt and Nb, were compared with tracer diffusion, Auger spectra, microanalysis and boundary energies (among them Divinski and co-workers' on Ag, Bi, Ge and Ni in Cu), whose methods can differ by 0.3 eV, and by 0.9 for Fe in Cu. The change between two solutes, which was tested only in Cu and Ni, was 0.28 eV off, against 0.46 for predicting no change (in Cu alone, 0.27 against 0.34), with 17 of 18 large changes in the right direction, and our values were on average 0.2 eV too strong, and up to 0.5, or 0.7 for Co in Nb, a metal that isn't offered because one of our boundaries in it is unsound. The measured values were about 0.6 of ours, so the error grows with the strength, and none stronger than −1.1 eV was checked outside Fe. In Fe, which isn't offered, ten pairs did worse than predicting no change (0.55 against 0.35). Six more pairs, whose measurements are probably only bounds, came out 0.2 to 0.7 eV stronger than those, and nothing checks a solute in Ag, the deepest site or the added volume. The clean boundaries' energies, which the reports print, failed a check against hot metals (0.92 J/m² in Cu, against 0.63).", "properties": {"free energy of segregation to the boundaries": {"bar": "missed, with an error in a change of 0.28 eV on the fourteen pairs that we picked after seeing the measurements and before calculating, which is just at the bar and beats the 0.46 of predicting no change, and of 0.47 eV, with 12 of 18 large changes in the right direction, under the rules as first written, where predicting no change gives 0.39", "least_change_taken_as_resolved": "0.55 eV"}}, "failed": {"a clean boundary's energy": "an error in a change of 0.60 in the logarithm, against a bar of 0.30 and 0.50 for predicting no change"}}, "limits": "Three ordered boundaries stand for a polycrystal's. The sites fill independently, so solutes neither attract nor repel one another, beyond their own images 7 to 10 Å away. Whether the solute would dissolve or precipitate isn't tested. A site is set aside if the boundary rebuilds around it and stays so without the solute. In the small cell one grain can slide about 1 Å towards a solute. Such sites are kept, and their number is rough. A solute with no preference comes out near −0.05 eV, since the sites that are counted can make several monolayers. A solute with spin starts from one state in each cell, and no lower one is sought. In test cells of non-magnetic metals, of which only Cu's had a grain boundary, other starts lowered none by more than 0.13 eV, except Co in Au (0.7 eV).", "values": [{"property": "volume that one dissolved atom adds", "value": 19.252, "unit": "Å³"}, {"property": "free energy of segregation to the boundaries", "value": -1.057, "unit": "eV"}, {"property": "segregation energy at the deepest site that was calculated", "value": -1.462, "unit": "eV"}], "free_energy_of_segregation_eV_by_kelvin": {"400": -1.085, "500": -1.08, "600": -1.071, "700": -1.057, "800": -1.042, "900": -1.025}, "report": "Al is fcc here, with a = 3.993 Å and a bulk modulus of 92 GPa.\nIn the grain, Bi (in place of one Al, 12 neighbours at 2.96 Å and the next at 3.99) changes the volume by +19.25 Å³, or +121% of one Al atom's. The learned potential PET-OMat relaxed that cell, and r²SCAN relaxed it further.\nThe energy to move one Bi from the grain to each site, without vibrations, so that a negative one attracts it. The learned potential PET-OMat picked and first relaxed these sites, and r²SCAN in the DFT code relaxed them further wherever its forces asked for that. A site's number names a place in that clean boundary, and is the same for every solute in this metal. Its count can take in other sites that are nearly alike.\n  Σ5(210) tilt, clean 0.66 J/m² at 0 K:\n    -1.46 eV, counted as 5.6 sites/nm² (in place of one Al, 0.1 Å from site 2, 12 neighbours at 3.01–3.18 Å and the next at 3.99)\n    -1.07 eV, counted as 11.2 sites/nm² (in place of one Al, 0.4 Å from site 3, 12 neighbours at 2.91–3.53 Å and the next at 3.86)\n    -0.87 eV, counted as 5.6 sites/nm² (in place of one Al, 0.5 Å from site 1, with like sites only 2.54 Å apart, 10 neighbours at 2.65–3.40 Å and the next at 3.76)\n  Σ9(221) tilt, clean 0.61 J/m² at 0 K:\n    -1.13 eV, counted as 4.2 sites/nm² (in place of one Al, with the grains slid, 14 neighbours at 2.94–3.38 Å and the next at 4.16)\n    -1.07 eV, counted as 4.2 sites/nm² (in place of one Al, 0.5 Å from site 4, with like sites only 2.82 Å apart, 14 neighbours at 2.94–3.44 Å and the next at 4.21)\n    -0.91 eV, counted as 4.2 sites/nm² (in place of one Al, with the grains slid, 8 neighbours at 2.74–3.10 Å and the next at 3.44)\n    -0.87 eV, counted as 4.2 sites/nm² (interstitial, with like sites only 2.79 Å apart, 6 neighbours at 2.83–3.03 Å and the next at 3.47)\n    Sites set aside, since the metal stayed rebuilt in the potential once the solute was gone: 1.\n  Σ5(100) twist, clean 0.49 J/m² at 0 K:\n    -0.94 eV, counted as 5.0 sites/nm² (in place of one Al, 0.1 Å from site 2, 12 neighbours at 2.97–3.12 Å and the next at 3.94)\n    -0.76 eV, counted as 20.1 sites/nm² (in place of one Al, 0.3 Å from site 1, with like sites only 2.62 Å apart, 11 neighbours at 2.75–3.34 Å and the next at 3.69)\n    -0.13 eV, counted as 20.1 sites/nm² (in place of one Al, 0.5 Å from site 3, with like sites only 2.79 Å apart, 12 neighbours at 2.85–3.25 Å and the next at 3.81)\nTo the three boundaries together, at 700 K and a quarter of a monolayer, the free energy of segregation is -1.06 eV. It would be -1.09 without the vibrations and thermal expansion, which are the learned potential's, on the structures that it relaxed.\nThe isotherm gives every solute a lone atom's energy, even on neighbouring sites. If only every second one could fill where like sites are marked as close, and no site but those listed, the free energy would be -1.01 eV.", "cells": [{"cell": "clean grain", "dft_version": "0.2.0", "k_mesh": [8, 8, 8], "energy_eV": -58364.29508489518, "stress_GPa": [[-0.036, 0.0, -0.0], [0.0, -0.036, 0.0], [-0.0, 0.0, -0.036]], "total_site_moment_bohr_magnetons": 0.0, "start_made_by": "the ideal lattice", "start_angstrom": {"symbols": ["Al", "Al", "Al", "Al", "Al", "Al", "Al", "Al", "Al", "Al", "Al", "Al", "Al", "Al", "Al", "Al", "Al", "Al", "Al", "Al", "Al", "Al", "Al", "Al", "Al", "Al", "Al", "Al", "Al", "Al", "Al", "Al", "Al", "Al", "Al", "Al", "Al", "Al", "Al", "Al", "Al", "Al", "Al", "Al", "Al", "Al", "Al", "Al", "Al", "Al", "Al", "Al", "Al", "Al", "Al", "Al", "Al", "Al", "Al", "Al", "Al", "Al", "Al", "Al", "Al", "Al", "Al", "Al", "Al", "Al", "Al", "Al", "Al", "Al", "Al", "Al", "Al", "Al", "Al", "Al", "Al", "Al", "Al", "Al", "Al", "Al", "Al", "Al", "Al", "Al", "Al", "Al", "Al", "Al", "Al", "Al", "Al", "Al", "Al", "Al", "Al", "Al", "Al", "Al", "Al", "Al", "Al", "Al"], "cell": [[11.9796, 0.0, 0.0], [0.0, 11.9796, 0.0], [0.0, 0.0, 11.9796]], "positions": [[0.0, 0.0, 0.0], [0.0, 1.9966, 1.9966], [1.9966, 0.0, 1.9966], [1.9966, 1.9966, 0.0], [0.0, 0.0, 3.9932], [0.0, 1.9966, 5.9898], [1.9966, 0.0, 5.9898], [1.9966, 1.9966, 3.9932], [0.0, 0.0, 7.9864], [0.0, 1.9966, 9.983], [1.9966, 0.0, 9.983], [1.9966, 1.9966, 7.9864], [0.0, 3.9932, 0.0], [0.0, 5.9898, 1.9966], [1.9966, 3.9932, 1.9966], [1.9966, 5.9898, 0.0], [0.0, 3.9932, 3.9932], [0.0, 5.9898, 5.9898], [1.9966, 3.9932, 5.9898], [1.9966, 5.9898, 3.9932], [0.0, 3.9932, 7.9864], [0.0, 5.9898, 9.983], [1.9966, 3.9932, 9.983], [1.9966, 5.9898, 7.9864], [0.0, 7.9864, 0.0], [0.0, 9.983, 1.9966], [1.9966, 7.9864, 1.9966], [1.9966, 9.983, 0.0], [0.0, 7.9864, 3.9932], [0.0, 9.983, 5.9898], [1.9966, 7.9864, 5.9898], [1.9966, 9.983, 3.9932], [0.0, 7.9864, 7.9864], [0.0, 9.983, 9.983], [1.9966, 7.9864, 9.983], [1.9966, 9.983, 7.9864], [3.9932, 0.0, 0.0], [3.9932, 1.9966, 1.9966], [5.9898, 0.0, 1.9966], [5.9898, 1.9966, 0.0], [3.9932, 0.0, 3.9932], [3.9932, 1.9966, 5.9898], [5.9898, 0.0, 5.9898], [5.9898, 1.9966, 3.9932], [3.9932, 0.0, 7.9864], [3.9932, 1.9966, 9.983], [5.9898, 0.0, 9.983], [5.9898, 1.9966, 7.9864], [3.9932, 3.9932, 0.0], [3.9932, 5.9898, 1.9966], [5.9898, 3.9932, 1.9966], [5.9898, 5.9898, 0.0], [3.9932, 3.9932, 3.9932], [3.9932, 5.9898, 5.9898], [5.9898, 3.9932, 5.9898], [5.9898, 5.9898, 3.9932], [3.9932, 3.9932, 7.9864], [3.9932, 5.9898, 9.983], [5.9898, 3.9932, 9.983], [5.9898, 5.9898, 7.9864], [3.9932, 7.9864, 0.0], [3.9932, 9.983, 1.9966], [5.9898, 7.9864, 1.9966], [5.9898, 9.983, 0.0], [3.9932, 7.9864, 3.9932], [3.9932, 9.983, 5.9898], [5.9898, 7.9864, 5.9898], [5.9898, 9.983, 3.9932], [3.9932, 7.9864, 7.9864], [3.9932, 9.983, 9.983], [5.9898, 7.9864, 9.983], [5.9898, 9.983, 7.9864], [7.9864, 0.0, 0.0], [7.9864, 1.9966, 1.9966], [9.983, 0.0, 1.9966], [9.983, 1.9966, 0.0], [7.9864, 0.0, 3.9932], [7.9864, 1.9966, 5.9898], [9.983, 0.0, 5.9898], [9.983, 1.9966, 3.9932], [7.9864, 0.0, 7.9864], [7.9864, 1.9966, 9.983], [9.983, 0.0, 9.983], [9.983, 1.9966, 7.9864], [7.9864, 3.9932, 0.0], [7.9864, 5.9898, 1.9966], [9.983, 3.9932, 1.9966], [9.983, 5.9898, 0.0], [7.9864, 3.9932, 3.9932], [7.9864, 5.9898, 5.9898], [9.983, 3.9932, 5.9898], [9.983, 5.9898, 3.9932], [7.9864, 3.9932, 7.9864], [7.9864, 5.9898, 9.983], [9.983, 3.9932, 9.983], [9.983, 5.9898, 7.9864], [7.9864, 7.9864, 0.0], [7.9864, 9.983, 1.9966], [9.983, 7.9864, 1.9966], [9.983, 9.983, 0.0], [7.9864, 7.9864, 3.9932], [7.9864, 9.983, 5.9898], [9.983, 7.9864, 5.9898], [9.983, 9.983, 3.9932], [7.9864, 7.9864, 7.9864], [7.9864, 9.983, 9.983], [9.983, 7.9864, 9.983], [9.983, 9.983, 7.9864]]}, "relaxed_by_dft_angstrom": {"symbols": ["Al", "Al", "Al", "Al", "Al", "Al", "Al", "Al", "Al", "Al", "Al", "Al", "Al", "Al", "Al", "Al", "Al", "Al", "Al", "Al", "Al", "Al", "Al", "Al", "Al", "Al", "Al", "Al", "Al", "Al", "Al", "Al", "Al", "Al", "Al", "Al", "Al", "Al", "Al", "Al", "Al", "Al", "Al", "Al", "Al", "Al", "Al", "Al", "Al", "Al", "Al", "Al", "Al", "Al", "Al", "Al", "Al", "Al", "Al", "Al", "Al", "Al", "Al", "Al", "Al", "Al", "Al", "Al", "Al", "Al", "Al", "Al", "Al", "Al", "Al", "Al", "Al", "Al", "Al", "Al", "Al", "Al", "Al", "Al", "Al", "Al", "Al", "Al", "Al", "Al", "Al", "Al", "Al", "Al", "Al", "Al", "Al", "Al", "Al", "Al", "Al", "Al", "Al", "Al", "Al", "Al", "Al", "Al"], "cell": [[11.9796, 0.0, 0.0], [0.0, 11.9796, 0.0], [0.0, 0.0, 11.9796]], "positions": [[0.0, 0.0, -0.0], [0.0, 1.9966, 1.9966], [1.9966, 0.0, 1.9966], [1.9966, 1.9966, -0.0], [0.0, 0.0, 3.9932], [0.0, 1.9966, 5.9898], [1.9966, 0.0, 5.9898], [1.9966, 1.9966, 3.9932], [0.0, 0.0, 7.9864], [0.0, 1.9966, 9.983], [1.9966, 0.0, 9.983], [1.9966, 1.9966, 7.9864], [0.0, 3.9932, -0.0], [0.0, 5.9898, 1.9966], [1.9966, 3.9932, 1.9966], [1.9966, 5.9898, -0.0], [0.0, 3.9932, 3.9932], [0.0, 5.9898, 5.9898], [1.9966, 3.9932, 5.9898], [1.9966, 5.9898, 3.9932], [0.0, 3.9932, 7.9864], [0.0, 5.9898, 9.983], [1.9966, 3.9932, 9.983], [1.9966, 5.9898, 7.9864], [0.0, 7.9864, -0.0], [0.0, 9.983, 1.9966], [1.9966, 7.9864, 1.9966], [1.9966, 9.983, -0.0], [0.0, 7.9864, 3.9932], [0.0, 9.983, 5.9898], [1.9966, 7.9864, 5.9898], [1.9966, 9.983, 3.9932], [0.0, 7.9864, 7.9864], [0.0, 9.983, 9.983], [1.9966, 7.9864, 9.983], [1.9966, 9.983, 7.9864], [3.9932, 0.0, -0.0], [3.9932, 1.9966, 1.9966], [5.9898, 0.0, 1.9966], [5.9898, 1.9966, -0.0], [3.9932, 0.0, 3.9932], [3.9932, 1.9966, 5.9898], [5.9898, 0.0, 5.9898], [5.9898, 1.9966, 3.9932], [3.9932, 0.0, 7.9864], [3.9932, 1.9966, 9.983], [5.9898, 0.0, 9.983], [5.9898, 1.9966, 7.9864], [3.9932, 3.9932, -0.0], [3.9932, 5.9898, 1.9966], [5.9898, 3.9932, 1.9966], [5.9898, 5.9898, -0.0], [3.9932, 3.9932, 3.9932], [3.9932, 5.9898, 5.9898], [5.9898, 3.9932, 5.9898], [5.9898, 5.9898, 3.9932], [3.9932, 3.9932, 7.9864], [3.9932, 5.9898, 9.983], [5.9898, 3.9932, 9.983], [5.9898, 5.9898, 7.9864], [3.9932, 7.9864, -0.0], [3.9932, 9.983, 1.9966], [5.9898, 7.9864, 1.9966], [5.9898, 9.983, -0.0], [3.9932, 7.9864, 3.9932], [3.9932, 9.983, 5.9898], [5.9898, 7.9864, 5.9898], [5.9898, 9.983, 3.9932], [3.9932, 7.9864, 7.9864], [3.9932, 9.983, 9.983], [5.9898, 7.9864, 9.983], [5.9898, 9.983, 7.9864], [7.9864, 0.0, -0.0], [7.9864, 1.9966, 1.9966], [9.983, 0.0, 1.9966], [9.983, 1.9966, -0.0], [7.9864, 0.0, 3.9932], [7.9864, 1.9966, 5.9898], [9.983, 0.0, 5.9898], [9.983, 1.9966, 3.9932], [7.9864, 0.0, 7.9864], [7.9864, 1.9966, 9.983], [9.983, 0.0, 9.983], [9.983, 1.9966, 7.9864], [7.9864, 3.9932, -0.0], [7.9864, 5.9898, 1.9966], [9.983, 3.9932, 1.9966], [9.983, 5.9898, -0.0], [7.9864, 3.9932, 3.9932], [7.9864, 5.9898, 5.9898], [9.983, 3.9932, 5.9898], [9.983, 5.9898, 3.9932], [7.9864, 3.9932, 7.9864], [7.9864, 5.9898, 9.983], [9.983, 3.9932, 9.983], [9.983, 5.9898, 7.9864], [7.9864, 7.9864, -0.0], [7.9864, 9.983, 1.9966], [9.983, 7.9864, 1.9966], [9.983, 9.983, -0.0], [7.9864, 7.9864, 3.9932], [7.9864, 9.983, 5.9898], [9.983, 7.9864, 5.9898], [9.983, 9.983, 3.9932], [7.9864, 7.9864, 7.9864], [7.9864, 9.983, 9.983], [9.983, 7.9864, 9.983], [9.983, 9.983, 7.9864]]}}, {"cell": "grain with one Bi", "site": "in place of one Al, 12 neighbours at 2.96 Å and the next at 3.99", "energy_from_the_grain_eV": 0.0, "k_mesh": [8, 8, 8], "energy_eV": -70232.77444786322, "stress_GPa": [[-1.064, 0.0, -0.0], [0.0, -1.064, -0.0], [-0.0, -0.0, -1.064]], "total_site_moment_bohr_magnetons": 0.0, "start_made_by": "relaxation in the learned potential PET-OMat", "start_angstrom": {"symbols": ["Bi", "Al", "Al", "Al", "Al", "Al", "Al", "Al", "Al", "Al", "Al", "Al", "Al", "Al", "Al", "Al", "Al", "Al", "Al", "Al", "Al", "Al", "Al", "Al", "Al", "Al", "Al", "Al", "Al", "Al", "Al", "Al", "Al", "Al", "Al", "Al", "Al", "Al", "Al", "Al", "Al", "Al", "Al", "Al", "Al", "Al", "Al", "Al", "Al", "Al", "Al", "Al", "Al", "Al", "Al", "Al", "Al", "Al", "Al", "Al", "Al", "Al", "Al", "Al", "Al", "Al", "Al", "Al", "Al", "Al", "Al", "Al", "Al", "Al", "Al", "Al", "Al", "Al", "Al", "Al", "Al", "Al", "Al", "Al", "Al", "Al", "Al", "Al", "Al", "Al", "Al", "Al", "Al", "Al", "Al", "Al", "Al", "Al", "Al", "Al", "Al", "Al", "Al", "Al", "Al", "Al", "Al", "Al"], "cell": [[11.9796, 0.0, 0.0], [0.0, 11.9796, 0.0], [0.0, 0.0, 11.9796]], "positions": [[0.001142, 0.002503, 0.005775], [0.001142, 2.104662, 2.107934], [2.1033, 0.002503, 2.107934], [2.1033, 2.104662, 0.005775], [0.001142, 0.002503, 3.974818], [0.001142, 1.992654, 5.995575], [1.991293, 0.002503, 5.995575], [2.014576, 2.015937, 4.024093], [0.001142, 0.002503, 8.016332], [0.001142, 2.104662, 9.883216], [2.1033, 0.002503, 9.883216], [2.014576, 2.015937, 7.967057], [0.001142, 3.971546, 0.005775], [0.001142, 5.992303, 1.995926], [2.014576, 4.020821, 2.019209], [1.991293, 5.992303, 0.005775], [0.001142, 4.031955, 4.035227], [0.001142, 5.992303, 5.995575], [2.00606, 4.003623, 5.995575], [2.00606, 5.992303, 4.006895], [0.001142, 4.031955, 7.955923], [0.001142, 5.992303, 9.995224], [2.014576, 4.020821, 9.971941], [2.00606, 5.992303, 7.984255], [0.001142, 8.01306, 0.005775], [0.001142, 9.879944, 2.107934], [2.014576, 7.963785, 2.019209], [2.1033, 9.879944, 0.005775], [0.001142, 7.952651, 4.035227], [0.001142, 9.991952, 5.995575], [2.00606, 7.980983, 5.995575], [2.014576, 9.968669, 4.024093], [0.001142, 7.952651, 7.955923], [0.001142, 9.879944, 9.883216], [2.014576, 7.963785, 9.971941], [2.014576, 9.968669, 7.967057], [3.970185, 0.002503, 0.005775], [4.019459, 2.015937, 2.019209], [5.990942, 0.002503, 1.995926], [5.990942, 1.992654, 0.005775], [4.030594, 0.002503, 4.035227], [4.002261, 2.007422, 5.995575], [5.990942, 0.002503, 5.995575], [5.990942, 2.007422, 4.006895], [4.030594, 0.002503, 7.955923], [4.019459, 2.015937, 9.971941], [5.990942, 0.002503, 9.995224], [5.990942, 2.007422, 7.984255], [4.030594, 4.031955, 0.005775], [4.002261, 5.992303, 2.010694], [5.990942, 4.003623, 2.010694], [5.990942, 5.992303, 0.005775], [4.000859, 4.00222, 4.005492], [3.997447, 5.992303, 5.995575], [5.990942, 3.998809, 5.995575], [5.990942, 5.992303, 4.002081], [4.000859, 4.00222, 7.985658], [4.002261, 5.992303, 9.980456], [5.990942, 4.003623, 9.980456], [5.990942, 5.992303, 7.989069], [4.030594, 7.952651, 0.005775], [4.019459, 9.968669, 2.019209], [5.990942, 7.980983, 2.010694], [5.990942, 9.991952, 0.005775], [4.000859, 7.982386, 4.005492], [4.002261, 9.977184, 5.995575], [5.990942, 7.985797, 5.995575], [5.990942, 9.977184, 4.006895], [4.000859, 7.982386, 7.985658], [4.019459, 9.968669, 9.971941], [5.990942, 7.980983, 9.980456], [5.990942, 9.977184, 7.984255], [8.011698, 0.002503, 0.005775], [7.962424, 2.015937, 2.019209], [9.878583, 0.002503, 2.107934], [9.878583, 2.104662, 0.005775], [7.951289, 0.002503, 4.035227], [7.979622, 2.007422, 5.995575], [9.99059, 0.002503, 5.995575], [9.967308, 2.015937, 4.024093], [7.951289, 0.002503, 7.955923], [7.962424, 2.015937, 9.971941], [9.878583, 0.002503, 9.883216], [9.967308, 2.015937, 7.967057], [7.951289, 4.031955, 0.005775], [7.979622, 5.992303, 2.010694], [9.967308, 4.020821, 2.019209], [9.99059, 5.992303, 0.005775], [7.981024, 4.00222, 4.005492], [7.984436, 5.992303, 5.995575], [9.975823, 4.003623, 5.995575], [9.975823, 5.992303, 4.006895], [7.981024, 4.00222, 7.985658], [7.979622, 5.992303, 9.980456], [9.967308, 4.020821, 9.971941], [9.975823, 5.992303, 7.984255], [7.951289, 7.952651, 0.005775], [7.962424, 9.968669, 2.019209], [9.967308, 7.963785, 2.019209], [9.878583, 9.879944, 0.005775], [7.981024, 7.982386, 4.005492], [7.979622, 9.977184, 5.995575], [9.975823, 7.980983, 5.995575], [9.967308, 9.968669, 4.024093], [7.981024, 7.982386, 7.985658], [7.962424, 9.968669, 9.971941], [9.967308, 7.963785, 9.971941], [9.967308, 9.968669, 7.967057]]}, "relaxed_by_dft_angstrom": {"symbols": ["Bi", "Al", "Al", "Al", "Al", "Al", "Al", "Al", "Al", "Al", "Al", "Al", "Al", "Al", "Al", "Al", "Al", "Al", "Al", "Al", "Al", "Al", "Al", "Al", "Al", "Al", "Al", "Al", "Al", "Al", "Al", "Al", "Al", "Al", "Al", "Al", "Al", "Al", "Al", "Al", "Al", "Al", "Al", "Al", "Al", "Al", "Al", "Al", "Al", "Al", "Al", "Al", "Al", "Al", "Al", "Al", "Al", "Al", "Al", "Al", "Al", "Al", "Al", "Al", "Al", "Al", "Al", "Al", "Al", "Al", "Al", "Al", "Al", "Al", "Al", "Al", "Al", "Al", "Al", "Al", "Al", "Al", "Al", "Al", "Al", "Al", "Al", "Al", "Al", "Al", "Al", "Al", "Al", "Al", "Al", "Al", "Al", "Al", "Al", "Al", "Al", "Al", "Al", "Al", "Al", "Al", "Al", "Al"], "cell": [[11.9796, 0.0, 0.0], [0.0, 11.9796, 0.0], [0.0, 0.0, 11.9796]], "positions": [[0.001142, 0.002503, 0.005775], [0.001142, 2.092587, 2.095859], [2.091226, 0.002503, 2.095859], [2.091226, 2.092587, 0.005775], [0.001142, 0.002503, 3.995412], [0.001142, 2.001107, 5.995575], [1.999746, 0.002503, 5.995575], [2.012044, 2.013406, 4.018942], [0.001142, 0.002503, 7.995738], [0.001142, 2.092587, 9.895291], [2.091226, 0.002503, 9.895291], [2.012044, 2.013406, 7.972208], [0.001142, 3.99214, 0.005775], [0.001142, 5.992303, 2.004379], [2.012044, 4.01567, 2.016678], [1.999746, 5.992303, 0.005775], [0.001142, 4.020577, 4.023849], [0.001142, 5.992303, 5.995575], [2.00292, 4.002187, 5.995575], [2.00292, 5.992303, 4.005459], [0.001142, 4.020577, 7.967301], [0.001142, 5.992303, 9.986771], [2.012044, 4.01567, 9.974472], [2.00292, 5.992303, 7.985691], [0.001142, 7.992466, 0.005775], [0.001142, 9.892019, 2.095859], [2.012044, 7.968936, 2.016678], [2.091226, 9.892019, 0.005775], [0.001142, 7.964029, 4.023849], [0.001142, 9.983499, 5.995575], [2.00292, 7.982419, 5.995575], [2.012044, 9.9712, 4.018942], [0.001142, 7.964029, 7.967301], [0.001142, 9.892019, 9.895291], [2.012044, 7.968936, 9.974472], [2.012044, 9.9712, 7.972208], [3.990779, 0.002503, 0.005775], [4.014309, 2.013406, 2.016678], [5.990942, 0.002503, 2.004379], [5.990942, 2.001107, 0.005775], [4.019216, 0.002503, 4.023849], [4.000826, 2.004281, 5.995575], [5.990942, 0.002503, 5.995575], [5.990942, 2.004281, 4.005459], [4.019216, 0.002503, 7.967301], [4.014309, 2.013406, 9.974472], [5.990942, 0.002503, 9.986771], [5.990942, 2.004281, 7.985691], [4.019216, 4.020577, 0.005775], [4.000826, 5.992303, 2.007553], [5.990942, 4.002187, 2.007553], [5.990942, 5.992303, 0.005775], [4.000559, 4.00192, 4.005192], [3.997014, 5.992303, 5.995575], [5.990942, 3.998375, 5.995575], [5.990942, 5.992303, 4.001647], [4.000559, 4.00192, 7.985958], [4.000826, 5.992303, 9.983597], [5.990942, 4.002187, 9.983597], [5.990942, 5.992303, 7.989503], [4.019216, 7.964029, 0.005775], [4.014309, 9.9712, 2.016678], [5.990942, 7.982419, 2.007553], [5.990942, 9.983499, 0.005775], [4.000559, 7.982686, 4.005192], [4.000826, 9.980325, 5.995575], [5.990942, 7.986231, 5.995575], [5.990942, 9.980325, 4.005459], [4.000559, 7.982686, 7.985958], [4.014309, 9.9712, 9.974472], [5.990942, 7.982419, 9.983597], [5.990942, 9.980325, 7.985691], [7.991104, 0.002503, 0.005775], [7.967575, 2.013406, 2.016678], [9.890658, 0.002503, 2.095859], [9.890658, 2.092587, 0.005775], [7.962668, 0.002503, 4.023849], [7.981058, 2.004281, 5.995575], [9.982138, 0.002503, 5.995575], [9.969839, 2.013406, 4.018942], [7.962668, 0.002503, 7.967301], [7.967575, 2.013406, 9.974472], [9.890658, 0.002503, 9.895291], [9.969839, 2.013406, 7.972208], [7.962668, 4.020577, 0.005775], [7.981058, 5.992303, 2.007553], [9.969839, 4.01567, 2.016678], [9.982138, 5.992303, 0.005775], [7.981325, 4.00192, 4.005192], [7.98487, 5.992303, 5.995575], [9.978963, 4.002187, 5.995575], [9.978963, 5.992303, 4.005459], [7.981325, 4.00192, 7.985958], [7.981058, 5.992303, 9.983597], [9.969839, 4.01567, 9.974472], [9.978963, 5.992303, 7.985691], [7.962668, 7.964029, 0.005775], [7.967575, 9.9712, 2.016678], [9.969839, 7.968936, 2.016678], [9.890658, 9.892019, 0.005775], [7.981325, 7.982686, 4.005192], [7.981058, 9.980325, 5.995575], [9.978963, 7.982419, 5.995575], [9.969839, 9.9712, 4.018942], [7.981325, 7.982686, 7.985958], [7.967575, 9.9712, 9.974472], [9.969839, 7.968936, 9.974472], [9.969839, 9.9712, 7.972208]]}}, {"cell": "clean Σ5(210) tilt boundary", "dft_version": "0.2.0", "k_mesh": [6, 6, 3], "energy_eV": -47550.19484533505, "stress_GPa": [[1.1474, -0.0081, -0.0305], [-0.0081, 1.0438, -0.0202], [-0.0305, -0.0202, -0.1638]], "total_site_moment_bohr_magnetons": 0.0, "start_made_by": "relaxation in the learned potential PET-OMat", "start_angstrom": {"symbols": ["Al", "Al", "Al", "Al", "Al", "Al", "Al", "Al", "Al", "Al", "Al", "Al", "Al", "Al", "Al", "Al", "Al", "Al", "Al", "Al", "Al", "Al", "Al", "Al", "Al", "Al", "Al", "Al", "Al", "Al", "Al", "Al", "Al", "Al", "Al", "Al", "Al", "Al", "Al", "Al", "Al", "Al", "Al", "Al", "Al", "Al", "Al", "Al", "Al", "Al", "Al", "Al", "Al", "Al", "Al", "Al", "Al", "Al", "Al", "Al", "Al", "Al", "Al", "Al", "Al", "Al", "Al", "Al", "Al", "Al", "Al", "Al", "Al", "Al", "Al", "Al", "Al", "Al", "Al", "Al", "Al", "Al", "Al", "Al", "Al", "Al", "Al", "Al"], "cell": [[7.9864, 0.0, 0.0], [0.0, 8.929067, 0.0], [1.963323, -0.967316, 20.647925]], "positions": [[3.969121, 7.983656, 16.327994], [3.970422, 5.319845, 17.03033], [1.972177, 7.093885, 17.963649], [1.97211, 4.444408, 18.904418], [3.968736, 6.201106, 19.753597], [9.958331, -0.945847, 20.659217], [2.005004, 1.803582, 0.916911], [4.00163, 3.560279, 1.76609], [4.001562, 0.910802, 2.706859], [2.003317, 2.684842, 3.640178], [2.004619, 0.021032, 4.342514], [1.979569, 6.159783, 15.052795], [3.98274, 8.010216, 13.777139], [1.985715, 0.882248, 13.066823], [1.986866, 7.1207, 12.142896], [3.984285, 0.014464, 11.191094], [7.97837, 6.23461, 10.335254], [1.989455, 7.990224, 9.479414], [3.986874, 0.883988, 8.527612], [3.988024, 7.122439, 7.603685], [1.990999, -0.005528, 6.893369], [3.99417, 1.844905, 5.617713], [5.965721, 3.519122, 16.327994], [5.967022, 0.855312, 17.03033], [3.968777, 2.629352, 17.963649], [3.96871, -0.020125, 18.904418], [5.965336, 1.736572, 19.753597], [3.968531, 3.518686, 20.659217], [4.001604, 6.268115, 0.916911], [5.99823, 8.024813, 1.76609], [5.998162, 5.375336, 2.706859], [3.999917, 7.149376, 3.640178], [4.001219, 4.485565, 4.342514], [3.976169, 1.695249, 15.052795], [5.97934, 3.545683, 13.777139], [3.982315, 5.346782, 13.066823], [3.983466, 2.656167, 12.142896], [5.980885, 4.478997, 11.191094], [1.98857, 1.770077, 10.335254], [3.986055, 3.52569, 9.479414], [5.983474, 5.348521, 8.527612], [5.984624, 2.657906, 7.603685], [3.987599, 4.459005, 6.893369], [5.99077, 6.309438, 5.617713], [7.962321, 7.983656, 16.327994], [7.963622, 5.319845, 17.03033], [5.965377, 7.093885, 17.963649], [5.96531, 4.444408, 18.904418], [7.961936, 6.201106, 19.753597], [5.965131, -0.945847, 20.659217], [5.998204, 1.803582, 0.916911], [7.99483, 3.560279, 1.76609], [7.994762, 0.910802, 2.706859], [5.996517, 2.684842, 3.640178], [5.997819, 0.021032, 4.342514], [5.972769, 6.159783, 15.052795], [7.97594, 8.010216, 13.777139], [5.978915, 0.882248, 13.066823], [5.980066, 7.1207, 12.142896], [7.977485, 0.014464, 11.191094], [3.98517, 6.23461, 10.335254], [5.982655, 7.990224, 9.479414], [7.980074, 0.883988, 8.527612], [7.981224, 7.122439, 7.603685], [5.984199, -0.005528, 6.893369], [7.98737, 1.844905, 5.617713], [1.972521, 3.519122, 16.327994], [1.973822, 0.855312, 17.03033], [7.961977, 2.629352, 17.963649], [7.96191, -0.020125, 18.904418], [1.972136, 1.736572, 19.753597], [7.961731, 3.518686, 20.659217], [7.994804, 6.268115, 0.916911], [2.00503, 8.024813, 1.76609], [2.004962, 5.375336, 2.706859], [7.993117, 7.149376, 3.640178], [7.994419, 4.485565, 4.342514], [7.969369, 1.695249, 15.052795], [1.98614, 3.545683, 13.777139], [7.975515, 5.346782, 13.066823], [7.976666, 2.656167, 12.142896], [1.987685, 4.478997, 11.191094], [5.98177, 1.770077, 10.335254], [7.979255, 3.52569, 9.479414], [1.990274, 5.348521, 8.527612], [1.991424, 2.657906, 7.603685], [7.980799, 4.459005, 6.893369], [1.99757, 6.309438, 5.617713]]}, "relaxed_by_dft_angstrom": {"symbols": ["Al", "Al", "Al", "Al", "Al", "Al", "Al", "Al", "Al", "Al", "Al", "Al", "Al", "Al", "Al", "Al", "Al", "Al", "Al", "Al", "Al", "Al", "Al", "Al", "Al", "Al", "Al", "Al", "Al", "Al", "Al", "Al", "Al", "Al", "Al", "Al", "Al", "Al", "Al", "Al", "Al", "Al", "Al", "Al", "Al", "Al", "Al", "Al", "Al", "Al", "Al", "Al", "Al", "Al", "Al", "Al", "Al", "Al", "Al", "Al", "Al", "Al", "Al", "Al", "Al", "Al", "Al", "Al", "Al", "Al", "Al", "Al", "Al", "Al", "Al", "Al", "Al", "Al", "Al", "Al", "Al", "Al", "Al", "Al", "Al", "Al", "Al", "Al"], "cell": [[7.9864, 0.0, 0.0], [0.0, 8.929067, 0.0], [1.963323, -0.967316, 20.647925]], "positions": [[3.97259, 7.97898, 16.325213], [3.972203, 5.308927, 17.015453], [1.974022, 7.07277, 17.953382], [1.972997, 4.421212, 18.898987], [3.969067, 6.188509, 19.753048], [9.958331, -0.945848, 20.659217], [2.004673, 1.816178, 0.91746], [4.000743, 3.583476, 1.771521], [3.999718, 0.931918, 2.717126], [2.001537, 2.695761, 3.655055], [2.00115, 0.025707, 4.345295], [1.978063, 6.17674, 15.056726], [3.980667, 8.007582, 13.782592], [1.9841, 0.87279, 13.089037], [1.985766, 7.104908, 12.143829], [3.983712, 0.001213, 11.19996], [7.97837, 6.234611, 10.335254], [1.990027, 8.003474, 9.470548], [3.987973, 0.89978, 8.526679], [3.98964, 7.131898, 7.581471], [1.993072, -0.002894, 6.887916], [3.995676, 1.827947, 5.613782], [5.96919, 3.514447, 16.325213], [5.968803, 0.844393, 17.015453], [3.970622, 2.608236, 17.953382], [3.969597, -0.043322, 18.898987], [5.965667, 1.723976, 19.753048], [3.968531, 3.518686, 20.659217], [4.001273, 6.280712, 0.91746], [5.997343, 8.04801, 1.771521], [5.996318, 5.396451, 2.717126], [3.998137, 7.160294, 3.655055], [3.99775, 4.490241, 4.345295], [3.974663, 1.712207, 15.056726], [5.977267, 3.543048, 13.782592], [3.9807, 5.337323, 13.089037], [3.982366, 2.640374, 12.143829], [5.980312, 4.465747, 11.19996], [1.98857, 1.770077, 10.335254], [3.986627, 3.538941, 9.470548], [5.984573, 5.364313, 8.526679], [5.98624, 2.667364, 7.581471], [3.989672, 4.461639, 6.887916], [5.992276, 6.292481, 5.613782], [7.96579, 7.97898, 16.325213], [7.965403, 5.308927, 17.015453], [5.967222, 7.07277, 17.953382], [5.966197, 4.421212, 18.898987], [7.962267, 6.188509, 19.753048], [5.965131, -0.945848, 20.659217], [5.997873, 1.816178, 0.91746], [7.993943, 3.583476, 1.771521], [7.992918, 0.931918, 2.717126], [5.994737, 2.695761, 3.655055], [5.99435, 0.025707, 4.345295], [5.971263, 6.17674, 15.056726], [7.973867, 8.007582, 13.782592], [5.9773, 0.87279, 13.089037], [5.978966, 7.104908, 12.143829], [7.976912, 0.001213, 11.19996], [3.98517, 6.234611, 10.335254], [5.983227, 8.003474, 9.470548], [7.981173, 0.89978, 8.526679], [7.98284, 7.131898, 7.581471], [5.986272, -0.002894, 6.887916], [7.988876, 1.827947, 5.613782], [1.97599, 3.514447, 16.325213], [1.975603, 0.844393, 17.015453], [7.963822, 2.608236, 17.953382], [7.962797, -0.043322, 18.898987], [1.972467, 1.723976, 19.753048], [7.961731, 3.518686, 20.659217], [7.994473, 6.280712, 0.91746], [2.004143, 8.04801, 1.771521], [2.003118, 5.396451, 2.717126], [7.991337, 7.160294, 3.655055], [7.99095, 4.490241, 4.345295], [7.967863, 1.712207, 15.056726], [1.984067, 3.543048, 13.782592], [7.9739, 5.337323, 13.089037], [7.975566, 2.640374, 12.143829], [1.987112, 4.465747, 11.19996], [5.98177, 1.770077, 10.335254], [7.979827, 3.538941, 9.470548], [1.991373, 5.364313, 8.526679], [1.99304, 2.667364, 7.581471], [7.982872, 4.461639, 6.887916], [1.999076, 6.292481, 5.613782]]}}, {"cell": "Σ5(210) tilt boundary with one Bi", "site": "in place of one Al, 0.1 Å from site 2, 12 neighbours at 3.01–3.18 Å and the next at 3.99", "energy_from_the_grain_eV": -1.462, "k_mesh": [6, 6, 3], "energy_eV": -59420.136522585526, "stress_GPa": [[0.3982, -0.0031, -0.0154], [-0.0031, 0.149, -0.0319], [-0.0154, -0.0319, -1.3285]], "total_site_moment_bohr_magnetons": 0.0, "start_made_by": "relaxation in the learned potential PET-OMat", "start_angstrom": {"symbols": ["Al", "Al", "Al", "Al", "Al", "Al", "Al", "Al", "Al", "Al", "Al", "Al", "Al", "Al", "Al", "Al", "Al", "Al", "Al", "Al", "Al", "Al", "Al", "Al", "Al", "Al", "Al", "Al", "Al", "Al", "Al", "Al", "Al", "Al", "Al", "Al", "Al", "Al", "Al", "Al", "Al", "Al", "Al", "Bi", "Al", "Al", "Al", "Al", "Al", "Al", "Al", "Al", "Al", "Al", "Al", "Al", "Al", "Al", "Al", "Al", "Al", "Al", "Al", "Al", "Al", "Al", "Al", "Al", "Al", "Al", "Al", "Al", "Al", "Al", "Al", "Al", "Al", "Al", "Al", "Al", "Al", "Al", "Al", "Al", "Al", "Al", "Al", "Al"], "cell": [[7.9864, 0.0, 0.0], [0.0, 8.929067, 0.0], [1.963323, -0.967316, 20.647925]], "positions": [[3.96945, 7.978324, 16.329254], [3.970549, 5.304152, 16.991992], [1.971403, 7.069782, 17.937757], [1.972392, 4.420317, 18.87201], [3.967531, 6.188352, 19.71006], [9.94784, -0.945487, 20.631221], [2.002717, 1.810637, 0.87178], [3.997407, 3.576045, 1.732254], [3.995979, 0.934746, 2.689103], [1.998952, 2.631184, 3.594799], [1.998196, -0.000969, 4.342794], [1.974726, 6.185388, 15.077487], [3.986929, 8.017899, 13.801801], [1.985531, 0.873606, 13.13054], [1.987542, 7.108235, 12.199748], [3.998516, 0.008603, 11.23672], [7.975775, 6.236157, 10.414094], [1.99339, 8.024753, 9.553348], [3.988574, 0.915479, 8.568272], [3.940697, 7.145147, 7.726704], [1.994514, -0.015727, 6.906412], [3.981195, 1.838278, 5.621476], [5.968055, 3.513919, 16.330866], [5.966093, 0.840554, 17.001981], [3.968899, 2.601279, 17.934825], [3.969149, -0.047125, 18.878088], [5.963807, 1.717204, 19.726115], [3.966773, 3.510384, 20.610566], [4.005733, 6.276011, 0.853803], [5.995765, 8.05207, 1.768112], [5.993568, 5.366234, 2.62551], [3.945902, 7.161019, 3.521596], [3.875832, 4.449006, 4.320152], [3.972797, 1.719859, 15.070388], [5.979139, 3.542315, 13.806068], [3.982671, 5.339503, 13.140426], [3.984415, 2.639901, 12.181676], [5.983102, 4.46367, 11.260867], [1.991697, 1.772409, 10.397663], [3.988693, 3.542035, 9.521491], [5.987567, 5.346675, 8.627277], [5.988282, 2.752969, 7.611623], [3.880061, 4.433559, 6.925551], [5.993064, 6.290966, 5.620526], [7.96191, 7.981984, 16.333525], [7.96236, 5.308204, 17.002051], [5.965548, 7.069635, 17.936333], [5.964941, 4.42006, 18.87281], [7.960961, 6.191912, 19.730165], [5.973089, -0.946318, 20.63135], [5.996187, 1.813212, 0.903433], [7.993498, 3.576129, 1.732389], [7.991544, 0.934586, 2.689883], [5.991926, 2.771675, 3.639379], [5.990807, 0.15587, 4.328013], [5.970825, 6.185729, 15.067335], [7.971441, 8.017029, 13.805063], [5.979295, 0.877484, 13.120593], [5.981938, 7.113045, 12.17599], [7.968839, 0.007956, 11.237977], [3.993803, 6.236441, 10.414319], [5.987012, 8.016201, 9.48327], [7.986892, 0.916174, 8.569677], [8.037953, 7.144974, 7.728527], [5.990025, 0.142117, 6.920101], [8.000531, 1.838908, 5.621111], [1.970833, 3.512718, 16.33222], [1.974063, 0.839876, 17.003599], [7.961068, 2.599667, 17.936216], [7.961963, -0.042762, 18.887195], [1.972269, 1.717286, 19.725865], [7.960302, 3.505584, 20.607309], [7.986271, 6.276602, 0.854372], [2.001897, 8.061303, 1.703851], [2.000183, 5.379059, 2.614678], [8.040766, 7.161286, 3.523032], [8.104319, 4.448828, 4.320643], [7.967127, 1.718698, 15.069557], [1.985905, 3.544823, 13.80668], [7.975051, 5.339014, 13.139901], [7.978442, 2.640346, 12.181592], [1.990746, 4.466206, 11.258622], [5.985705, 1.776274, 10.365655], [7.985007, 3.54283, 9.522123], [1.995099, 5.357806, 8.636723], [1.996234, 2.618271, 7.651453], [8.098029, 4.43146, 6.926499], [1.997023, 6.3178, 5.621556]]}, "relaxed_by_dft_angstrom": {"symbols": ["Al", "Al", "Al", "Al", "Al", "Al", "Al", "Al", "Al", "Al", "Al", "Al", "Al", "Al", "Al", "Al", "Al", "Al", "Al", "Al", "Al", "Al", "Al", "Al", "Al", "Al", "Al", "Al", "Al", "Al", "Al", "Al", "Al", "Al", "Al", "Al", "Al", "Al", "Al", "Al", "Al", "Al", "Al", "Bi", "Al", "Al", "Al", "Al", "Al", "Al", "Al", "Al", "Al", "Al", "Al", "Al", "Al", "Al", "Al", "Al", "Al", "Al", "Al", "Al", "Al", "Al", "Al", "Al", "Al", "Al", "Al", "Al", "Al", "Al", "Al", "Al", "Al", "Al", "Al", "Al", "Al", "Al", "Al", "Al", "Al", "Al", "Al", "Al"], "cell": [[7.9864, 0.0, 0.0], [0.0, 8.929067, 0.0], [1.963323, -0.967316, 20.647925]], "positions": [[3.968613, 7.969681, 16.330622], [3.970685, 5.299884, 17.000246], [1.969959, 7.068878, 17.94147], [1.970322, 4.424158, 18.875037], [3.967034, 6.195303, 19.716943], [9.947927, -0.947284, 20.634674], [2.002423, 1.807774, 0.873986], [3.993367, 3.575126, 1.726415], [3.993291, 0.936562, 2.6833], [2.001632, 2.653387, 3.589801], [2.001875, 0.017251, 4.342405], [1.978738, 6.171983, 15.068891], [3.992387, 8.014489, 13.800308], [1.988254, 0.876876, 13.118966], [1.989829, 7.116239, 12.198503], [3.995338, 0.012279, 11.231452], [7.979246, 6.236831, 10.414715], [1.990992, 8.017455, 9.548493], [3.981078, 0.910498, 8.566081], [3.92623, 7.137614, 7.736299], [1.991753, -0.014708, 6.901497], [3.981283, 1.867452, 5.620613], [5.966384, 3.50031, 16.330222], [5.965956, 0.832709, 17.008762], [3.968502, 2.598902, 17.938625], [3.966915, -0.042651, 18.883072], [5.965755, 1.721511, 19.727918], [3.966434, 3.512554, 20.611725], [4.000199, 6.273233, 0.857964], [5.995037, 8.042171, 1.767074], [5.996003, 5.362799, 2.619022], [3.934821, 7.165099, 3.521004], [3.900882, 4.455961, 4.320875], [3.978086, 1.706848, 15.068346], [5.982291, 3.538162, 13.80327], [3.985902, 5.340568, 13.12955], [3.988238, 2.642518, 12.181728], [5.982471, 4.466625, 11.251252], [1.990197, 1.7715, 10.395503], [3.98093, 3.539181, 9.529584], [5.984045, 5.338428, 8.631676], [5.985868, 2.739363, 7.638285], [3.889668, 4.436082, 6.926172], [5.991195, 6.362063, 5.625638], [7.963758, 7.972051, 16.331909], [7.963067, 5.301504, 17.004677], [5.966067, 7.06877, 17.941676], [5.964758, 4.42309, 18.875012], [7.959575, 6.191549, 19.730956], [5.970097, -0.946671, 20.635448], [5.995608, 1.808902, 0.89695], [7.996652, 3.574637, 1.72617], [7.997088, 0.93666, 2.6834], [5.994439, 2.759231, 3.614112], [5.994349, 0.165072, 4.326526], [5.974765, 6.17245, 15.069793], [7.971993, 8.014546, 13.800976], [5.981902, 0.8767, 13.101419], [5.983093, 7.111567, 12.176886], [7.970387, 0.012451, 11.232431], [3.987887, 6.236997, 10.412999], [5.983881, 8.008847, 9.490841], [7.988088, 0.91014, 8.567201], [8.044401, 7.137529, 7.738701], [5.986014, 0.150531, 6.921081], [8.002059, 1.865612, 5.622257], [1.973176, 3.501826, 16.331945], [1.974377, 0.834233, 17.008014], [7.961114, 2.59844, 17.937074], [7.960844, -0.043306, 18.888353], [1.967263, 1.721393, 19.726943], [7.960166, 3.508704, 20.617101], [7.991391, 6.273472, 0.858021], [2.001689, 8.053619, 1.711597], [2.002676, 5.370943, 2.62031], [8.054096, 7.164929, 3.522199], [8.088947, 4.456321, 4.319931], [7.967794, 1.703179, 15.065879], [1.988527, 3.54, 13.805695], [7.976642, 5.340772, 13.130569], [7.978066, 2.643855, 12.180691], [1.989664, 4.472742, 11.258961], [5.983448, 1.776128, 10.363763], [7.987568, 3.539644, 9.5292], [1.991266, 5.343189, 8.634121], [1.992286, 2.625895, 7.661131], [8.083102, 4.434901, 6.92536], [1.998431, 6.310592, 5.62117]]}}, {"cell": "Σ5(210) tilt boundary with one Bi", "site": "in place of one Al, 0.4 Å from site 3, 12 neighbours at 2.91–3.53 Å and the next at 3.86", "energy_from_the_grain_eV": -1.071, "k_mesh": [6, 6, 3], "energy_eV": -59419.76517972744, "stress_GPa": [[0.3068, -0.0031, -0.014], [-0.0031, -0.0513, 0.0671], [-0.014, 0.0671, -1.1209]], "total_site_moment_bohr_magnetons": 0.0, "start_made_by": "relaxation in the learned potential PET-OMat", "start_angstrom": {"symbols": ["Al", "Al", "Al", "Al", "Al", "Al", "Al", "Al", "Al", "Al", "Al", "Al", "Al", "Al", "Al", "Al", "Al", "Al", "Al", "Al", "Al", "Al", "Al", "Bi", "Al", "Al", "Al", "Al", "Al", "Al", "Al", "Al", "Al", "Al", "Al", "Al", "Al", "Al", "Al", "Al", "Al", "Al", "Al", "Al", "Al", "Al", "Al", "Al", "Al", "Al", "Al", "Al", "Al", "Al", "Al", "Al", "Al", "Al", "Al", "Al", "Al", "Al", "Al", "Al", "Al", "Al", "Al", "Al", "Al", "Al", "Al", "Al", "Al", "Al", "Al", "Al", "Al", "Al", "Al", "Al", "Al", "Al", "Al", "Al", "Al", "Al", "Al", "Al"], "cell": [[7.9864, 0.0, 0.0], [0.0, 8.929067, 0.0], [1.963323, -0.967316, 20.647925]], "positions": [[3.723611, 7.828319, 16.320419], [3.894949, 5.286959, 17.09896], [1.974093, 7.028369, 18.17657], [1.973036, 4.383491, 18.972665], [4.000925, 6.167618, 19.829091], [9.958235, -0.940385, 20.748907], [2.001557, 1.806943, 0.959502], [3.999913, 3.570677, 1.804602], [3.998141, 0.920082, 2.735536], [2.002599, 2.687155, 3.689182], [2.007586, 0.017964, 4.36874], [1.97713, 6.085735, 14.986951], [3.967192, 8.029366, 13.779269], [1.985512, 0.854868, 12.911832], [1.988067, 7.09993, 12.117075], [4.009884, 0.013234, 11.170299], [7.975151, 6.251704, 10.315479], [1.991722, 8.019353, 9.463916], [3.98945, 0.917257, 8.517882], [3.990185, 7.147291, 7.570601], [1.993532, 0.008981, 6.898535], [3.994107, 1.824271, 5.628201], [5.963835, 3.765571, 16.353569], [5.974494, 0.817666, 16.501907], [3.96172, 2.631881, 18.011802], [3.971985, -0.063656, 18.913342], [5.965381, 1.710348, 19.790758], [3.965025, 3.508678, 20.728047], [4.000919, 6.274769, 0.983709], [5.989005, 8.044089, 1.813928], [5.995725, 5.390294, 2.763863], [3.996409, 7.149724, 3.69724], [3.994692, 4.475445, 4.36977], [3.689805, 1.754683, 14.874128], [5.980893, 3.561291, 13.80266], [4.006271, 5.369122, 13.060496], [3.99926, 2.672182, 12.117481], [5.980936, 4.49324, 11.200367], [1.990692, 1.796736, 10.284822], [3.993065, 3.557841, 9.457354], [5.985535, 5.380833, 8.526511], [5.986849, 2.678912, 7.577881], [3.99408, 4.474117, 6.900266], [5.989404, 6.288062, 5.635948], [8.218976, 7.824928, 16.318402], [8.036211, 5.28491, 17.098755], [5.966576, 6.992489, 17.93514], [5.965901, 4.385197, 18.972759], [7.930448, 6.167704, 19.828528], [5.964812, -0.941583, 20.658757], [5.999324, 1.807255, 0.958547], [7.99311, 3.572454, 1.82474], [7.99036, 0.927244, 2.773351], [5.989441, 2.686995, 3.6898], [5.981581, 0.017653, 4.37077], [5.972828, 6.289184, 15.053219], [7.989042, 8.025936, 13.775089], [5.978445, 0.903412, 13.106919], [5.979002, 7.147852, 12.144545], [7.953643, 0.012113, 11.168946], [3.991097, 6.252279, 10.317073], [5.98469, 8.011379, 9.454377], [7.982138, 0.916779, 8.518457], [7.984192, 7.14622, 7.568068], [5.987212, 0.008856, 6.900112], [7.986804, 1.823446, 5.634069], [1.972925, 3.495524, 16.309545], [1.975369, 0.870169, 17.100959], [7.971983, 2.632191, 18.01392], [7.96199, -0.064468, 18.91359], [1.972694, 1.710888, 19.816464], [7.964405, 3.508589, 20.728269], [7.993395, 6.276069, 0.973356], [2.010726, 8.043242, 1.813686], [2.000159, 5.390226, 2.763437], [7.988772, 7.157256, 3.700861], [7.988024, 4.481216, 4.371756], [8.253399, 1.748472, 14.866833], [1.982627, 3.614216, 13.714608], [7.949707, 5.368988, 13.055256], [7.961867, 2.671742, 12.113086], [1.989698, 4.479324, 11.160932], [5.982768, 1.793942, 10.324381], [7.976789, 3.557633, 9.457199], [1.992427, 5.387689, 8.513084], [1.994493, 2.68562, 7.56186], [7.979435, 4.472466, 6.900545], [1.998438, 6.290579, 5.633301]]}, "relaxed_by_dft_angstrom": {"symbols": ["Al", "Al", "Al", "Al", "Al", "Al", "Al", "Al", "Al", "Al", "Al", "Al", "Al", "Al", "Al", "Al", "Al", "Al", "Al", "Al", "Al", "Al", "Al", "Bi", "Al", "Al", "Al", "Al", "Al", "Al", "Al", "Al", "Al", "Al", "Al", "Al", "Al", "Al", "Al", "Al", "Al", "Al", "Al", "Al", "Al", "Al", "Al", "Al", "Al", "Al", "Al", "Al", "Al", "Al", "Al", "Al", "Al", "Al", "Al", "Al", "Al", "Al", "Al", "Al", "Al", "Al", "Al", "Al", "Al", "Al", "Al", "Al", "Al", "Al", "Al", "Al", "Al", "Al", "Al", "Al", "Al", "Al", "Al", "Al", "Al", "Al", "Al", "Al"], "cell": [[7.9864, 0.0, 0.0], [0.0, 8.929067, 0.0], [1.963323, -0.967316, 20.647925]], "positions": [[3.813139, 7.830307, 16.33076], [3.89808, 5.283382, 17.111728], [1.972523, 7.039109, 18.106436], [1.971924, 4.393938, 18.972364], [3.976217, 6.169576, 19.824863], [9.956462, -0.954459, 20.716203], [1.99778, 1.794184, 0.961602], [3.999514, 3.559203, 1.801847], [3.999457, 0.919919, 2.736829], [2.002868, 2.691723, 3.679409], [2.004743, 0.026729, 4.370679], [1.980417, 6.086941, 15.035726], [3.972993, 8.028454, 13.776875], [1.987219, 0.868422, 12.93542], [1.988652, 7.113973, 12.131644], [3.997078, 0.015472, 11.16709], [7.97292, 6.249814, 10.317188], [1.990021, 8.009881, 9.469514], [3.989739, 0.911886, 8.513844], [3.988459, 7.144824, 7.580564], [1.989713, 0.010943, 6.904692], [3.996081, 1.835509, 5.626836], [5.964109, 3.781666, 16.350262], [5.971225, 0.884889, 16.584294], [3.943805, 2.639214, 18.036099], [3.950698, -0.065933, 18.933087], [5.9641, 1.716542, 19.817116], [3.96363, 3.505322, 20.726693], [3.999587, 6.260802, 0.97785], [5.9881, 8.034364, 1.807952], [5.996153, 5.387901, 2.755982], [3.9979, 7.161177, 3.694328], [3.998063, 4.488928, 4.363315], [3.725635, 1.743746, 14.874588], [5.981783, 3.558679, 13.794883], [3.996538, 5.364604, 13.047422], [3.990554, 2.673364, 12.112626], [5.981833, 4.48614, 11.193976], [1.989544, 1.793276, 10.293106], [3.992277, 3.55301, 9.45647], [5.9826, 5.379615, 8.516609], [5.984669, 2.680855, 7.582142], [3.988766, 4.477443, 6.894773], [5.992931, 6.303281, 5.636358], [8.125582, 7.830301, 16.329777], [8.035546, 5.282562, 17.107092], [5.965846, 6.99945, 17.95631], [5.964163, 4.410342, 18.976175], [7.952413, 6.169091, 19.821653], [5.963887, -0.959487, 20.665394], [6.001687, 1.794136, 0.960808], [7.991621, 3.567605, 1.813875], [7.993453, 0.921569, 2.752094], [5.994441, 2.692764, 3.678868], [5.992989, 0.026579, 4.365085], [5.975671, 6.250073, 15.031523], [7.98856, 8.027623, 13.77638], [5.981628, 0.901668, 13.058338], [5.981693, 7.139143, 12.130826], [7.966535, 0.015205, 11.167116], [3.991821, 6.249744, 10.315578], [5.982944, 8.01377, 9.459049], [7.976678, 0.913173, 8.515564], [7.980689, 7.145048, 7.584556], [5.986006, 0.013225, 6.896485], [7.98587, 1.839084, 5.626339], [1.975521, 3.478153, 16.324719], [1.974292, 0.833924, 17.059488], [7.987351, 2.641888, 18.034466], [7.979233, -0.066548, 18.931846], [1.970385, 1.70511, 19.809902], [7.963149, 3.505668, 20.725581], [7.992643, 6.270812, 0.965053], [2.009947, 8.03588, 1.810833], [2.003045, 5.387702, 2.754094], [7.99159, 7.158772, 3.686405], [7.993099, 4.485307, 4.366908], [8.224896, 1.738468, 14.870918], [1.985999, 3.606487, 13.735106], [7.963296, 5.365888, 13.047008], [7.972995, 2.673959, 12.111782], [1.988715, 4.485989, 11.164276], [5.982153, 1.785441, 10.320224], [7.973459, 3.553329, 9.457924], [1.99091, 5.37905, 8.515103], [1.991706, 2.683416, 7.572016], [7.980114, 4.478989, 6.897052], [1.995756, 6.306324, 5.63578]]}}, {"cell": "Σ5(210) tilt boundary with one Bi", "site": "in place of one Al, 0.5 Å from site 1, with like sites only 2.54 Å apart, 10 neighbours at 2.65–3.40 Å and the next at 3.76", "energy_from_the_grain_eV": -0.874, "k_mesh": [6, 6, 3], "energy_eV": -59419.538640547544, "stress_GPa": [[0.2451, 0.0054, 0.0017], [0.0054, -0.1003, 0.2727], [0.0017, 0.2727, -1.4146]], "total_site_moment_bohr_magnetons": 0.0, "start_made_by": "relaxation in the learned potential PET-OMat", "start_angstrom": {"symbols": ["Al", "Al", "Al", "Al", "Al", "Al", "Al", "Al", "Al", "Al", "Al", "Al", "Bi", "Al", "Al", "Al", "Al", "Al", "Al", "Al", "Al", "Al", "Al", "Al", "Al", "Al", "Al", "Al", "Al", "Al", "Al", "Al", "Al", "Al", "Al", "Al", "Al", "Al", "Al", "Al", "Al", "Al", "Al", "Al", "Al", "Al", "Al", "Al", "Al", "Al", "Al", "Al", "Al", "Al", "Al", "Al", "Al", "Al", "Al", "Al", "Al", "Al", "Al", "Al", "Al", "Al", "Al", "Al", "Al", "Al", "Al", "Al", "Al", "Al", "Al", "Al", "Al", "Al", "Al", "Al", "Al", "Al", "Al", "Al", "Al", "Al", "Al", "Al"], "cell": [[7.9864, 0.0, 0.0], [0.0, 8.929067, 0.0], [1.963323, -0.967316, 20.647925]], "positions": [[3.962078, 7.641338, 16.645508], [3.971451, 5.064138, 16.969797], [1.891523, 6.969153, 18.067263], [1.99624, 4.315868, 18.930178], [3.965515, 6.105492, 19.759575], [9.952139, -1.012525, 20.709098], [2.001911, 1.756557, 0.96784], [4.00197, 3.523366, 1.792291], [3.996738, 0.880427, 2.737368], [1.999035, 2.650505, 3.672423], [1.996024, -0.023693, 4.340853], [1.856028, 6.070707, 15.141684], [3.989422, 8.510594, 14.138855], [1.807053, 1.024323, 12.945842], [1.994971, 7.183445, 12.107905], [3.988717, 0.108167, 11.120353], [7.983786, 6.311539, 10.274073], [1.999819, 8.073716, 9.418126], [3.992138, 0.985187, 8.47291], [3.993975, 7.192639, 7.560495], [2.000913, 0.054818, 6.866996], [3.994671, 1.830065, 5.599888], [6.10933, 3.43167, 16.340678], [5.919718, 0.743833, 17.019681], [3.96926, 2.49486, 17.958668], [3.967931, -0.101998, 18.984019], [5.95525, 1.646549, 19.785392], [3.966234, 3.441449, 20.694318], [3.991606, 6.211154, 0.949173], [5.994326, 7.988495, 1.804665], [5.990628, 5.344796, 2.740613], [3.993042, 7.113658, 3.665277], [3.989694, 4.44752, 4.349382], [3.972455, 2.369596, 15.092002], [6.062159, 3.610578, 13.76011], [3.983316, 5.420118, 13.189431], [3.985628, 2.722719, 12.146967], [5.945023, 4.557707, 11.170032], [1.997357, 1.866184, 10.249437], [3.991161, 3.624411, 9.439286], [5.982333, 5.439751, 8.499165], [5.992662, 2.736993, 7.524478], [3.994386, 4.524941, 6.879785], [5.987526, 6.295394, 5.605505], [7.961281, 7.920405, 16.336894], [7.964009, 5.243029, 17.138968], [6.038476, 6.967908, 18.060481], [5.939019, 4.316526, 18.93063], [7.958255, 6.089443, 19.84917], [5.964481, -1.014212, 20.707042], [5.994482, 1.749964, 0.941954], [7.986438, 3.521664, 1.787516], [7.987645, 0.881488, 2.739824], [5.989786, 2.652325, 3.667205], [5.989019, -0.017548, 4.345475], [6.089499, 6.066181, 15.136366], [7.977729, 8.022104, 13.772744], [6.164655, 1.022166, 12.936562], [5.980367, 7.181492, 12.104162], [7.984163, 0.05393, 11.10056], [3.9894, 6.340404, 10.349228], [5.98408, 8.073649, 9.418734], [7.986616, 0.980126, 8.472666], [7.986895, 7.202186, 7.538258], [5.987232, 0.054467, 6.869475], [7.987535, 1.831895, 5.604535], [1.837076, 3.430295, 16.339133], [2.015294, 0.743868, 17.02308], [7.962315, 2.495386, 18.04325], [7.958338, -0.116877, 18.929163], [1.97925, 1.645261, 19.783537], [7.958895, 3.449941, 20.698391], [7.997402, 6.210862, 0.950126], [2.000361, 7.983605, 1.78468], [2.00014, 5.341686, 2.730892], [7.98844, 7.11318, 3.667674], [7.988726, 4.444247, 4.337596], [7.965392, 1.611208, 15.096183], [1.901741, 3.618571, 13.758507], [7.974756, 5.420124, 13.007122], [7.980106, 2.814415, 11.969838], [2.03054, 4.559543, 11.169329], [5.983084, 1.866347, 10.246705], [7.985189, 3.641567, 9.388323], [2.00309, 5.440079, 8.497873], [1.994359, 2.737399, 7.524388], [7.986547, 4.543238, 6.859277], [2.001258, 6.295562, 5.606501]]}, "relaxed_by_dft_angstrom": {"symbols": ["Al", "Al", "Al", "Al", "Al", "Al", "Al", "Al", "Al", "Al", "Al", "Al", "Bi", "Al", "Al", "Al", "Al", "Al", "Al", "Al", "Al", "Al", "Al", "Al", "Al", "Al", "Al", "Al", "Al", "Al", "Al", "Al", "Al", "Al", "Al", "Al", "Al", "Al", "Al", "Al", "Al", "Al", "Al", "Al", "Al", "Al", "Al", "Al", "Al", "Al", "Al", "Al", "Al", "Al", "Al", "Al", "Al", "Al", "Al", "Al", "Al", "Al", "Al", "Al", "Al", "Al", "Al", "Al", "Al", "Al", "Al", "Al", "Al", "Al", "Al", "Al", "Al", "Al", "Al", "Al", "Al", "Al", "Al", "Al", "Al", "Al", "Al", "Al"], "cell": [[7.9864, 0.0, 0.0], [0.0, 8.929067, 0.0], [1.963323, -0.967316, 20.647925]], "positions": [[3.961352, 7.688748, 16.62298], [3.97048, 5.105499, 17.005956], [1.904437, 6.964565, 18.055951], [1.983506, 4.321466, 18.941384], [3.965413, 6.11131, 19.762013], [9.951574, -1.018612, 20.707574], [2.0019, 1.751421, 0.971254], [3.999392, 3.518375, 1.794652], [4.000813, 0.879263, 2.734906], [2.00204, 2.654706, 3.675664], [2.001274, -0.020415, 4.335661], [1.839014, 6.039011, 15.148973], [3.991336, 8.4516, 14.085292], [1.836736, 1.03356, 12.927592], [1.969577, 7.192132, 12.088537], [3.988176, 0.124775, 11.099747], [7.9832, 6.316602, 10.282336], [1.993849, 8.078965, 9.424425], [3.9889, 0.983051, 8.46277], [3.991593, 7.197603, 7.572532], [1.99688, 0.055817, 6.863282], [3.994971, 1.837312, 5.599344], [6.07416, 3.417989, 16.353279], [5.942241, 0.740871, 17.065972], [3.966713, 2.507736, 17.967465], [3.966168, -0.101272, 18.991963], [5.956427, 1.645763, 19.793831], [3.96568, 3.442059, 20.693453], [3.98979, 6.205516, 0.948555], [5.994539, 7.981321, 1.801823], [5.991733, 5.342613, 2.735193], [3.995423, 7.113311, 3.660367], [3.996293, 4.448067, 4.352971], [3.972665, 2.282152, 15.073034], [6.055251, 3.608376, 13.76483], [3.986791, 5.411296, 13.134485], [3.987329, 2.74918, 12.132435], [5.964261, 4.559781, 11.168854], [1.995917, 1.870441, 10.243567], [3.989822, 3.625161, 9.446627], [5.981761, 5.44241, 8.502895], [5.988462, 2.742025, 7.528107], [3.991058, 4.538573, 6.887935], [5.987808, 6.303699, 5.604001], [7.95953, 7.901699, 16.338121], [7.961365, 5.220405, 17.141164], [6.024559, 6.964334, 18.051264], [5.949712, 4.321043, 18.94059], [7.957797, 6.094748, 19.838876], [5.96494, -1.019389, 20.705669], [5.994291, 1.741531, 0.940807], [7.989085, 3.516468, 1.791545], [7.98793, 0.879821, 2.735863], [5.991129, 2.652711, 3.663153], [5.993169, -0.014582, 4.345273], [6.109345, 6.03473, 15.140934], [7.982821, 8.058142, 13.768452], [6.140379, 1.030263, 12.920319], [6.009288, 7.191781, 12.086675], [7.984228, 0.080211, 11.099953], [3.989243, 6.33906, 10.339219], [5.986322, 8.079499, 9.426505], [7.984478, 0.980503, 8.466118], [7.983161, 7.202431, 7.556893], [5.984788, 0.05905, 6.869288], [7.987621, 1.839729, 5.597282], [1.86552, 3.418441, 16.352927], [1.991195, 0.741019, 17.068159], [7.960349, 2.501629, 18.039631], [7.958114, -0.125942, 18.935482], [1.975164, 1.644417, 19.793026], [7.958112, 3.442913, 20.70007], [7.99933, 6.205883, 0.951556], [2.000808, 7.978535, 1.78083], [2.003285, 5.338449, 2.73319], [7.990997, 7.115614, 3.662662], [7.990789, 4.448566, 4.33984], [7.968206, 1.626781, 15.092318], [1.912726, 3.615649, 13.764984], [7.978032, 5.42502, 13.00936], [7.981283, 2.797615, 11.991626], [2.012088, 4.560378, 11.169306], [5.982471, 1.870771, 10.242929], [7.983456, 3.638761, 9.402222], [1.998621, 5.442268, 8.50238], [1.992908, 2.740057, 7.527477], [7.984274, 4.550782, 6.862042], [2.000889, 6.299685, 5.606958]]}}, {"cell": "clean Σ9(221) tilt boundary", "dft_version": "0.2.0", "k_mesh": [6, 6, 2], "energy_eV": -51873.95274300951, "stress_GPa": [[0.6653, -0.0, -0.0], [-0.0, 0.4298, -0.0756], [-0.0, -0.0756, -0.1205]], "total_site_moment_bohr_magnetons": 0.0, "start_made_by": "relaxation in the learned potential PET-OMat", "start_angstrom": {"symbols": ["Al", "Al", "Al", "Al", "Al", "Al", "Al", "Al", "Al", "Al", "Al", "Al", "Al", "Al", "Al", "Al", "Al", "Al", "Al", "Al", "Al", "Al", "Al", "Al", "Al", "Al", "Al", "Al", "Al", "Al", "Al", "Al", "Al", "Al", "Al", "Al", "Al", "Al", "Al", "Al", "Al", "Al", "Al", "Al", "Al", "Al", "Al", "Al", "Al", "Al", "Al", "Al", "Al", "Al", "Al", "Al", "Al", "Al", "Al", "Al", "Al", "Al", "Al", "Al", "Al", "Al", "Al", "Al", "Al", "Al", "Al", "Al", "Al", "Al", "Al", "Al", "Al", "Al", "Al", "Al", "Al", "Al", "Al", "Al", "Al", "Al", "Al", "Al", "Al", "Al", "Al", "Al", "Al", "Al", "Al", "Al"], "cell": [[8.470856, 0.0, 0.0], [0.0, 8.470856, 0.0], [-0.0, -1.976533, 22.169873]], "positions": [[0.696981, 6.234235, 17.330133], [2.10879, 0.186205, 16.924385], [0.696981, 1.96728, 18.621892], [2.10879, 4.391044, 18.980704], [0.696981, -1.683618, 19.920353], [2.10879, 0.587889, 20.543976], [0.696981, 2.988031, 21.191383], [2.10879, 5.304702, 21.759375], [0.696981, 1.185464, 0.437215], [2.10879, 3.502134, 1.005208], [0.696981, 5.902277, 1.652615], [2.10879, 8.173784, 2.276238], [0.696981, 2.099122, 3.215887], [2.10879, 4.522885, 3.574698], [0.696981, 6.30396, 5.272205], [2.10879, 0.255931, 4.866457], [0.696981, 2.575184, 16.034259], [2.10879, 4.859469, 15.412936], [0.696981, -1.197228, 14.764753], [2.10879, 1.113983, 14.130154], [0.696981, 3.473735, 13.374828], [2.10879, 5.840253, 12.779496], [0.696981, -0.286709, 12.099228], [2.10879, 2.048191, 11.437266], [0.696981, 4.441974, 10.759324], [2.10879, 6.776875, 10.097363], [0.696981, 0.649913, 9.417095], [2.10879, 3.016431, 8.821762], [0.696981, 5.376183, 8.066436], [2.10879, 7.687393, 7.431838], [0.696981, 1.630697, 6.783655], [2.10879, 3.914982, 6.162332], [3.5206, 6.234235, 17.330133], [4.932409, 0.186205, 16.924385], [3.5206, 1.96728, 18.621892], [4.932409, 4.391044, 18.980704], [3.5206, -1.683618, 19.920353], [4.932409, 0.587889, 20.543976], [3.5206, 2.988031, 21.191383], [4.932409, 5.304702, 21.759375], [3.5206, 1.185464, 0.437215], [4.932409, 3.502134, 1.005208], [3.5206, 5.902277, 1.652615], [4.932409, 8.173784, 2.276238], [3.5206, 2.099122, 3.215887], [4.932409, 4.522885, 3.574698], [3.5206, 6.30396, 5.272205], [4.932409, 0.255931, 4.866457], [3.5206, 2.575184, 16.034259], [4.932409, 4.859469, 15.412936], [3.5206, -1.197228, 14.764753], [4.932409, 1.113983, 14.130154], [3.5206, 3.473735, 13.374828], [4.932409, 5.840253, 12.779496], [3.5206, -0.286709, 12.099228], [4.932409, 2.048191, 11.437266], [3.5206, 4.441974, 10.759324], [4.932409, 6.776875, 10.097363], [3.5206, 0.649913, 9.417095], [4.932409, 3.016431, 8.821762], [3.5206, 5.376183, 8.066436], [4.932409, 7.687393, 7.431838], [3.5206, 1.630697, 6.783655], [4.932409, 3.914982, 6.162332], [6.344218, 6.234235, 17.330133], [7.756028, 0.186205, 16.924385], [6.344218, 1.96728, 18.621892], [7.756028, 4.391044, 18.980704], [6.344218, -1.683618, 19.920353], [7.756028, 0.587889, 20.543976], [6.344218, 2.988031, 21.191383], [7.756028, 5.304702, 21.759375], [6.344218, 1.185464, 0.437215], [7.756028, 3.502134, 1.005208], [6.344218, 5.902277, 1.652615], [7.756028, 8.173784, 2.276238], [6.344218, 2.099122, 3.215887], [7.756028, 4.522885, 3.574698], [6.344218, 6.30396, 5.272205], [7.756028, 0.255931, 4.866457], [6.344218, 2.575184, 16.034259], [7.756028, 4.859469, 15.412936], [6.344218, -1.197228, 14.764753], [7.756028, 1.113983, 14.130154], [6.344218, 3.473735, 13.374828], [7.756028, 5.840253, 12.779496], [6.344218, -0.286709, 12.099228], [7.756028, 2.048191, 11.437266], [6.344218, 4.441974, 10.759324], [7.756028, 6.776875, 10.097363], [6.344218, 0.649913, 9.417095], [7.756028, 3.016431, 8.821762], [6.344218, 5.376183, 8.066436], [7.756028, 7.687393, 7.431838], [6.344218, 1.630697, 6.783655], [7.756028, 3.914982, 6.162332]]}, "relaxed_by_dft_angstrom": {"symbols": ["Al", "Al", "Al", "Al", "Al", "Al", "Al", "Al", "Al", "Al", "Al", "Al", "Al", "Al", "Al", "Al", "Al", "Al", "Al", "Al", "Al", "Al", "Al", "Al", "Al", "Al", "Al", "Al", "Al", "Al", "Al", "Al", "Al", "Al", "Al", "Al", "Al", "Al", "Al", "Al", "Al", "Al", "Al", "Al", "Al", "Al", "Al", "Al", "Al", "Al", "Al", "Al", "Al", "Al", "Al", "Al", "Al", "Al", "Al", "Al", "Al", "Al", "Al", "Al", "Al", "Al", "Al", "Al", "Al", "Al", "Al", "Al", "Al", "Al", "Al", "Al", "Al", "Al", "Al", "Al", "Al", "Al", "Al", "Al", "Al", "Al", "Al", "Al", "Al", "Al", "Al", "Al", "Al", "Al", "Al", "Al"], "cell": [[8.470856, 0.0, 0.0], [0.0, 8.470856, 0.0], [0.0, -1.976533, 22.169873]], "positions": [[0.696981, 6.229001, 17.336479], [2.10879, 0.177222, 16.872557], [0.696981, 1.940327, 18.605692], [2.10879, 4.371226, 19.00581], [0.696981, -1.684727, 19.921226], [2.10879, 0.599334, 20.554629], [0.696981, 2.985345, 21.175423], [2.10879, 5.308832, 21.767718], [0.696981, 1.181334, 0.428872], [2.10879, 3.50482, 1.021167], [0.696981, 5.890831, 1.641961], [2.10879, 8.174893, 2.275364], [0.696981, 2.118939, 3.190781], [2.10879, 4.549839, 3.590899], [0.696981, 6.312944, 5.324033], [2.10879, 0.261165, 4.860111], [0.696981, 2.576846, 16.02574], [2.10879, 4.871409, 15.406802], [0.696981, -1.206397, 14.759712], [2.10879, 1.113511, 14.11714], [0.696981, 3.477314, 13.383515], [2.10879, 5.834682, 12.773413], [0.696981, -0.284554, 12.097152], [2.10879, 2.055143, 11.438552], [0.696981, 4.435023, 10.758039], [2.10879, 6.774719, 10.099438], [0.696981, 0.655483, 9.423177], [2.10879, 3.012851, 8.813076], [0.696981, 5.376655, 8.079451], [2.10879, 7.696562, 7.436878], [0.696981, 1.618757, 6.789789], [2.10879, 3.913319, 6.170851], [3.5206, 6.229001, 17.336479], [4.932409, 0.177222, 16.872557], [3.5206, 1.940327, 18.605692], [4.932409, 4.371226, 19.00581], [3.5206, -1.684727, 19.921226], [4.932409, 0.599334, 20.554629], [3.5206, 2.985345, 21.175423], [4.932409, 5.308832, 21.767718], [3.5206, 1.181334, 0.428872], [4.932409, 3.50482, 1.021167], [3.5206, 5.890831, 1.641961], [4.932409, 8.174893, 2.275364], [3.5206, 2.118939, 3.190781], [4.932409, 4.549839, 3.590899], [3.5206, 6.312944, 5.324033], [4.932409, 0.261165, 4.860111], [3.5206, 2.576846, 16.02574], [4.932409, 4.871409, 15.406802], [3.5206, -1.206397, 14.759712], [4.932409, 1.113511, 14.11714], [3.5206, 3.477314, 13.383515], [4.932409, 5.834682, 12.773413], [3.5206, -0.284554, 12.097152], [4.932409, 2.055143, 11.438552], [3.5206, 4.435023, 10.758039], [4.932409, 6.774719, 10.099438], [3.5206, 0.655483, 9.423177], [4.932409, 3.012851, 8.813076], [3.5206, 5.376655, 8.079451], [4.932409, 7.696562, 7.436878], [3.5206, 1.618757, 6.789789], [4.932409, 3.913319, 6.170851], [6.344218, 6.229001, 17.336479], [7.756028, 0.177222, 16.872557], [6.344218, 1.940327, 18.605692], [7.756028, 4.371226, 19.00581], [6.344218, -1.684727, 19.921226], [7.756028, 0.599334, 20.554629], [6.344218, 2.985345, 21.175423], [7.756028, 5.308832, 21.767718], [6.344218, 1.181334, 0.428872], [7.756028, 3.50482, 1.021167], [6.344218, 5.890831, 1.641961], [7.756028, 8.174893, 2.275364], [6.344218, 2.118939, 3.190781], [7.756028, 4.549839, 3.590899], [6.344218, 6.312944, 5.324033], [7.756028, 0.261165, 4.860111], [6.344218, 2.576846, 16.02574], [7.756028, 4.871409, 15.406802], [6.344218, -1.206397, 14.759712], [7.756028, 1.113511, 14.11714], [6.344218, 3.477314, 13.383515], [7.756028, 5.834682, 12.773413], [6.344218, -0.284554, 12.097152], [7.756028, 2.055143, 11.438552], [6.344218, 4.435023, 10.758039], [7.756028, 6.774719, 10.099438], [6.344218, 0.655483, 9.423177], [7.756028, 3.012851, 8.813076], [6.344218, 5.376655, 8.079451], [7.756028, 7.696562, 7.436878], [6.344218, 1.618757, 6.789789], [7.756028, 3.913319, 6.170851]]}}, {"cell": "Σ9(221) tilt boundary with one Bi", "site": "in place of one Al, with the grains slid, 14 neighbours at 2.94–3.38 Å and the next at 4.16", "energy_from_the_grain_eV": -1.131, "k_mesh": [6, 6, 2], "energy_eV": -63743.590269651286, "stress_GPa": [[-0.1455, 0.0279, 0.1615], [0.0279, -0.59, 0.1548], [0.1615, 0.1548, -0.983]], "total_site_moment_bohr_magnetons": 0.0, "start_made_by": "relaxation in the learned potential PET-OMat", "start_angstrom": {"symbols": ["Al", "Al", "Al", "Al", "Al", "Bi", "Al", "Al", "Al", "Al", "Al", "Al", "Al", "Al", "Al", "Al", "Al", "Al", "Al", "Al", "Al", "Al", "Al", "Al", "Al", "Al", "Al", "Al", "Al", "Al", "Al", "Al", "Al", "Al", "Al", "Al", "Al", "Al", "Al", "Al", "Al", "Al", "Al", "Al", "Al", "Al", "Al", "Al", "Al", "Al", "Al", "Al", "Al", "Al", "Al", "Al", "Al", "Al", "Al", "Al", "Al", "Al", "Al", "Al", "Al", "Al", "Al", "Al", "Al", "Al", "Al", "Al", "Al", "Al", "Al", "Al", "Al", "Al", "Al", "Al", "Al", "Al", "Al", "Al", "Al", "Al", "Al", "Al", "Al", "Al", "Al", "Al", "Al", "Al", "Al", "Al"], "cell": [[8.470856, 0.0, 0.0], [0.0, 8.470856, 0.0], [0.0, -1.976533, 22.169873]], "positions": [[0.746742, 6.774952, 17.459469], [2.163194, 0.634122, 16.775186], [0.734233, 2.152167, 18.691959], [2.169088, 4.395119, 18.068795], [0.65373, -2.884747, 20.04015], [2.012598, -0.233542, 20.073454], [0.592638, 2.364806, 21.349978], [2.060527, 4.589872, 22.115642], [0.604168, 0.444206, 0.446067], [2.031357, 2.812991, 1.038342], [0.629694, 5.154918, 1.912503], [2.04761, 7.516039, 2.486027], [0.630117, 1.449379, 3.040367], [2.033534, 3.700611, 3.765885], [0.657084, 6.16912, 4.669699], [2.055227, 0.119496, 5.011151], [0.748333, 3.001601, 16.047808], [2.160172, 5.366016, 15.443618], [0.75123, -0.792722, 14.778964], [2.159567, 1.558837, 14.125102], [0.740247, 3.92492, 13.460379], [2.153105, 6.256988, 12.805526], [0.735466, 0.165212, 12.145562], [2.145531, 2.505616, 11.483627], [0.730117, 4.832986, 10.798192], [2.140108, 7.198959, 10.221991], [0.722923, 1.09821, 9.475341], [2.132919, 3.383111, 8.815061], [0.716764, 5.80893, 8.198309], [2.136612, 8.108767, 7.60226], [0.694178, 1.974003, 6.639597], [2.110593, 4.406011, 6.298048], [3.585355, 6.775289, 17.45793], [4.97819, 0.61911, 16.776033], [3.624152, 2.10621, 18.71651], [5.020941, 4.358422, 18.097788], [3.568078, -2.829262, 20.03056], [4.994171, -0.273962, 19.564809], [3.447674, 2.369183, 21.361582], [4.904414, 4.592364, 22.106908], [3.467737, 0.44657, 0.457914], [4.82881, 2.791342, 1.01812], [3.458252, 5.157238, 1.92217], [4.877265, 7.504218, 2.492987], [3.454115, 1.446076, 3.057964], [4.858049, 3.691351, 3.764519], [3.484139, 6.169964, 4.67602], [4.888253, 0.128126, 5.010997], [3.576833, 2.991271, 16.06307], [4.988759, 5.364648, 15.470979], [3.572356, -0.78495, 14.79289], [4.980047, 1.558581, 14.12323], [3.565721, 3.927413, 13.467697], [4.975543, 6.259921, 12.819082], [3.560556, 0.162696, 12.144202], [4.968535, 2.505298, 11.485769], [3.555239, 4.832145, 10.800398], [4.964257, 7.195953, 10.223251], [3.547847, 1.098193, 9.476595], [4.956066, 3.383273, 8.814451], [3.539551, 5.807965, 8.199821], [4.958331, 8.106732, 7.601743], [3.518238, 1.976333, 6.637853], [4.935073, 4.406818, 6.297363], [6.424049, 6.816843, 17.472321], [7.839738, 0.613062, 16.777151], [6.44763, 1.989861, 18.72429], [7.763566, 4.398555, 18.064919], [6.356827, -2.649761, 20.039817], [7.531699, -0.069604, 20.479409], [6.222577, 2.289222, 21.350005], [7.664804, 4.564699, 22.105918], [6.250439, 0.48816, 0.414698], [7.68525, 2.803577, 1.025968], [6.278628, 5.130653, 1.909681], [7.685536, 7.510777, 2.471949], [6.279905, 1.453547, 3.028066], [7.68034, 3.698145, 3.769871], [6.3068, 6.171584, 4.673935], [7.702884, 0.126589, 5.001814], [6.392587, 2.969553, 16.063843], [7.802601, 5.360954, 15.435766], [6.392466, -0.782057, 14.794802], [7.805444, 1.55407, 14.128052], [6.386243, 3.924674, 13.468968], [7.795846, 6.259094, 12.804057], [6.383667, 0.164345, 12.14521], [7.791094, 2.505739, 11.486638], [6.376476, 4.831761, 10.799876], [7.78706, 7.199174, 10.218764], [6.370636, 1.097151, 9.476404], [7.780057, 3.383145, 8.816736], [6.363634, 5.808278, 8.197963], [7.783169, 8.107667, 7.596664], [6.342545, 1.974116, 6.646699], [7.758719, 4.406658, 6.299396]]}, "relaxed_by_dft_angstrom": {"symbols": ["Al", "Al", "Al", "Al", "Al", "Bi", "Al", "Al", "Al", "Al", "Al", "Al", "Al", "Al", "Al", "Al", "Al", "Al", "Al", "Al", "Al", "Al", "Al", "Al", "Al", "Al", "Al", "Al", "Al", "Al", "Al", "Al", "Al", "Al", "Al", "Al", "Al", "Al", "Al", "Al", "Al", "Al", "Al", "Al", "Al", "Al", "Al", "Al", "Al", "Al", "Al", "Al", "Al", "Al", "Al", "Al", "Al", "Al", "Al", "Al", "Al", "Al", "Al", "Al", "Al", "Al", "Al", "Al", "Al", "Al", "Al", "Al", "Al", "Al", "Al", "Al", "Al", "Al", "Al", "Al", "Al", "Al", "Al", "Al", "Al", "Al", "Al", "Al", "Al", "Al", "Al", "Al", "Al", "Al", "Al", "Al"], "cell": [[8.470856, 0.0, 0.0], [0.0, 8.470856, 0.0], [0.0, -1.976533, 22.169873]], "positions": [[0.744292, 6.765548, 17.442933], [2.165585, 0.630199, 16.799196], [0.726537, 2.126716, 18.694743], [2.152132, 4.398668, 18.087065], [0.624231, -2.790788, 20.035888], [2.066571, -0.227231, 20.070212], [0.588258, 2.356882, 21.35098], [2.048881, 4.600243, 22.07044], [0.596847, 0.463212, 0.450047], [2.031805, 2.83238, 1.040746], [0.633335, 5.184675, 1.902129], [2.044529, 7.52978, 2.480228], [0.629409, 1.435575, 3.062789], [2.034308, 3.697277, 3.738151], [0.650941, 6.171108, 4.608301], [2.05654, 0.136345, 5.024452], [0.745746, 2.99362, 16.068362], [2.157011, 5.336831, 15.458336], [0.749804, -0.790614, 14.780583], [2.158355, 1.554598, 14.14101], [0.740471, 3.914011, 13.456352], [2.151538, 6.254027, 12.815164], [0.735935, 0.154446, 12.150391], [2.14691, 2.492978, 11.485255], [0.730459, 4.840807, 10.808072], [2.140472, 7.195212, 10.21443], [0.724554, 1.087529, 9.480572], [2.132564, 3.391586, 8.830659], [0.716921, 5.792833, 8.188695], [2.139079, 8.093077, 7.602059], [0.701563, 1.990476, 6.690638], [2.111963, 4.4042, 6.284735], [3.583673, 6.758338, 17.440784], [4.984556, 0.617597, 16.803614], [3.622445, 2.109231, 18.719391], [5.014562, 4.363514, 18.084092], [3.57438, -2.791248, 20.027514], [5.032501, -0.295812, 19.506095], [3.446588, 2.37345, 21.368363], [4.896719, 4.595304, 22.089593], [3.465209, 0.463535, 0.465355], [4.83648, 2.810345, 1.016598], [3.456985, 5.186015, 1.905903], [4.876828, 7.520648, 2.493004], [3.453359, 1.433879, 3.078756], [4.859469, 3.687173, 3.733957], [3.473117, 6.168553, 4.596415], [4.886159, 0.142552, 5.025977], [3.573555, 2.988569, 16.083576], [4.986951, 5.338392, 15.475979], [3.569409, -0.786019, 14.791584], [4.977651, 1.555388, 14.135583], [3.565284, 3.916563, 13.463773], [4.974395, 6.257755, 12.828364], [3.560253, 0.152245, 12.150105], [4.969177, 2.491891, 11.486123], [3.554906, 4.838964, 10.809524], [4.964139, 7.193426, 10.216001], [3.549799, 1.088392, 9.482575], [4.956297, 3.390443, 8.827818], [3.540548, 5.792746, 8.191808], [4.960731, 8.093746, 7.604253], [3.525741, 1.992591, 6.69449], [4.932593, 4.406357, 6.281661], [6.424272, 6.791288, 17.454651], [7.829268, 0.608884, 16.809826], [6.445992, 2.003711, 18.730099], [7.770938, 4.391179, 18.06779], [6.346978, -2.648686, 20.03746], [7.549562, -0.091092, 20.476672], [6.219358, 2.292923, 21.349726], [7.664692, 4.566495, 22.07976], [6.24328, 0.498999, 0.417171], [7.680898, 2.819187, 1.015117], [6.279972, 5.159085, 1.899591], [7.686353, 7.522897, 2.468235], [6.279959, 1.438684, 3.051235], [7.683422, 3.696768, 3.740763], [6.301879, 6.173603, 4.612753], [7.702812, 0.140903, 5.014268], [6.393419, 2.963589, 16.081466], [7.803815, 5.333925, 15.450241], [6.392256, -0.78331, 14.795346], [7.804594, 1.548716, 14.141011], [6.387363, 3.91261, 13.462791], [7.795923, 6.257469, 12.816092], [6.384633, 0.152512, 12.150802], [7.792223, 2.492214, 11.487118], [6.376119, 4.837914, 10.808117], [7.786286, 7.196652, 10.211298], [6.371534, 1.087644, 9.484285], [7.778786, 3.390406, 8.832308], [6.364343, 5.792645, 8.187592], [7.785016, 8.094146, 7.597227], [6.349519, 1.988963, 6.694767], [7.757404, 4.400061, 6.287096]]}}, {"cell": "Σ9(221) tilt boundary with one Bi", "site": "in place of one Al, 0.5 Å from site 4, with like sites only 2.82 Å apart, 14 neighbours at 2.94–3.44 Å and the next at 4.21", "energy_from_the_grain_eV": -1.071, "k_mesh": [6, 6, 2], "energy_eV": -63743.546483717175, "stress_GPa": [[-0.2598, -0.0, -0.0], [-0.0, -0.4016, 0.1236], [-0.0, 0.1236, -0.7445]], "total_site_moment_bohr_magnetons": 0.0, "start_made_by": "relaxation in the learned potential PET-OMat", "start_angstrom": {"symbols": ["Al", "Al", "Al", "Al", "Al", "Al", "Al", "Al", "Al", "Al", "Al", "Al", "Al", "Al", "Al", "Al", "Al", "Al", "Al", "Al", "Al", "Al", "Al", "Al", "Al", "Al", "Al", "Al", "Al", "Al", "Al", "Al", "Al", "Al", "Al", "Al", "Al", "Al", "Al", "Al", "Al", "Al", "Al", "Al", "Al", "Al", "Al", "Al", "Al", "Al", "Al", "Al", "Al", "Al", "Al", "Al", "Al", "Al", "Al", "Al", "Al", "Al", "Al", "Al", "Al", "Al", "Al", "Bi", "Al", "Al", "Al", "Al", "Al", "Al", "Al", "Al", "Al", "Al", "Al", "Al", "Al", "Al", "Al", "Al", "Al", "Al", "Al", "Al", "Al", "Al", "Al", "Al", "Al", "Al", "Al", "Al"], "cell": [[8.470856, 0.0, 0.0], [0.0, 8.470856, 0.0], [0.0, -1.976533, 22.169873]], "positions": [[0.740537, 6.51616, 17.334769], [2.157501, 0.292832, 16.61668], [0.738759, 1.44293, 18.633572], [2.191485, 4.224178, 18.92418], [0.708549, -1.774837, 19.98151], [2.143698, 0.442663, 20.712354], [0.7142, 2.814706, 21.192773], [2.086746, 5.155609, 21.787001], [0.702203, 1.025466, 0.527933], [2.116331, 3.383384, 1.089304], [0.698429, 5.751706, 1.6583], [2.110106, 8.000551, 2.367073], [0.699115, 2.057381, 3.185947], [2.11367, 4.494293, 3.630591], [0.698319, 6.363438, 5.273454], [2.109568, 0.3163, 4.89334], [0.720859, 2.673181, 16.066417], [2.088333, 4.998368, 15.450685], [0.702361, -1.117049, 14.668312], [2.122095, 1.251651, 14.065041], [0.69594, 3.589764, 13.414196], [2.109347, 5.914817, 12.750304], [0.699828, -0.176003, 12.068258], [2.111808, 2.168458, 11.430233], [0.699169, 4.523626, 10.759132], [2.110635, 6.865896, 10.10026], [0.698567, 0.741757, 9.417541], [2.110401, 3.095683, 8.822709], [0.698523, 5.464181, 8.094793], [2.109901, 7.762913, 7.434311], [0.69763, 1.697123, 6.804987], [2.109075, 4.001188, 6.212674], [3.521544, 6.359573, 17.360093], [4.885586, 0.292832, 16.61668], [3.521544, 1.701563, 18.644307], [4.851603, 4.224178, 18.92418], [3.521544, -1.852739, 19.987944], [4.89939, 0.442663, 20.712354], [3.521544, 2.860886, 21.169921], [4.956342, 5.155609, 21.787001], [3.521544, 0.999836, 0.525104], [4.926756, 3.383384, 1.089304], [3.521544, 5.760191, 1.638007], [4.932982, 8.000551, 2.367073], [3.521544, 2.059911, 3.187921], [4.929417, 4.494293, 3.630591], [3.521544, 6.362898, 5.276613], [4.933519, 0.3163, 4.89334], [3.521544, 2.762477, 16.140206], [4.954755, 4.998368, 15.450685], [3.521544, -1.146635, 14.680052], [4.920992, 1.251651, 14.065041], [3.521544, 3.592688, 13.429821], [4.933741, 5.914817, 12.750304], [3.521544, -0.181137, 12.072431], [4.93128, 2.168458, 11.430233], [3.521544, 4.523896, 10.763207], [4.932453, 6.865896, 10.10026], [3.521544, 0.741363, 9.416677], [4.932687, 3.095683, 8.822709], [3.521544, 5.463094, 8.094232], [4.933187, 7.762913, 7.434311], [3.521544, 1.697868, 6.802878], [4.934013, 4.001188, 6.212674], [6.302551, 6.51616, 17.334769], [7.756972, 0.289064, 16.59384], [6.304328, 1.44293, 18.633572], [7.756972, 4.059482, 18.612132], [6.334539, -1.774837, 19.98151], [7.756972, 0.460501, 20.727707], [6.328888, 2.814706, 21.192773], [7.756972, 5.17276, 21.810675], [6.340885, 1.025466, 0.527933], [7.756972, 3.389019, 1.101369], [6.344659, 5.751706, 1.6583], [7.756972, 8.005259, 2.362122], [6.343973, 2.057381, 3.185947], [7.756972, 4.488869, 3.639854], [6.344769, 6.363438, 5.273454], [7.756972, 0.315221, 4.891409], [6.322229, 2.673181, 16.066417], [7.756972, 5.01852, 15.43404], [6.340727, -1.117049, 14.668312], [7.756972, 1.257409, 14.057779], [6.347148, 3.589764, 13.414196], [7.756972, 5.922134, 12.744813], [6.34326, -0.176003, 12.068258], [7.756972, 2.16651, 11.428309], [6.343919, 4.523626, 10.759132], [7.756972, 6.866521, 10.097707], [6.344521, 0.741757, 9.417541], [7.756972, 3.095617, 8.825], [6.344565, 5.464181, 8.094793], [7.756972, 7.763144, 7.433455], [6.345458, 1.697123, 6.804987], [7.756972, 4.001612, 6.218227]]}, "relaxed_by_dft_angstrom": {"symbols": ["Al", "Al", "Al", "Al", "Al", "Al", "Al", "Al", "Al", "Al", "Al", "Al", "Al", "Al", "Al", "Al", "Al", "Al", "Al", "Al", "Al", "Al", "Al", "Al", "Al", "Al", "Al", "Al", "Al", "Al", "Al", "Al", "Al", "Al", "Al", "Al", "Al", "Al", "Al", "Al", "Al", "Al", "Al", "Al", "Al", "Al", "Al", "Al", "Al", "Al", "Al", "Al", "Al", "Al", "Al", "Al", "Al", "Al", "Al", "Al", "Al", "Al", "Al", "Al", "Al", "Al", "Al", "Bi", "Al", "Al", "Al", "Al", "Al", "Al", "Al", "Al", "Al", "Al", "Al", "Al", "Al", "Al", "Al", "Al", "Al", "Al", "Al", "Al", "Al", "Al", "Al", "Al", "Al", "Al", "Al", "Al"], "cell": [[8.470856, 0.0, 0.0], [0.0, 8.470856, 0.0], [0.0, -1.976533, 22.169873]], "positions": [[0.744451, 6.473944, 17.307482], [2.15152, 0.272222, 16.702299], [0.76237, 1.539248, 18.650262], [2.196264, 4.236998, 18.934156], [0.712411, -1.785865, 19.958167], [2.140499, 0.426322, 20.684962], [0.714542, 2.822341, 21.200792], [2.096337, 5.161186, 21.776769], [0.70311, 1.038351, 0.508778], [2.113232, 3.388158, 1.06792], [0.698174, 5.763105, 1.656045], [2.107252, 8.014175, 2.353575], [0.698054, 2.045193, 3.192732], [2.112375, 4.490151, 3.616986], [0.69807, 6.360661, 5.297113], [2.109225, 0.303724, 4.890949], [0.722971, 2.653111, 16.061478], [2.099023, 4.973217, 15.428357], [0.702099, -1.098884, 14.691907], [2.120773, 1.239147, 14.091044], [0.695913, 3.584198, 13.397796], [2.108199, 5.926681, 12.761928], [0.700119, -0.179969, 12.074928], [2.110693, 2.160553, 11.438788], [0.698795, 4.530358, 10.764413], [2.109895, 6.865405, 10.096767], [0.69795, 0.74671, 9.42242], [2.110749, 3.104046, 8.826244], [0.698771, 5.463435, 8.086092], [2.110259, 7.766845, 7.440219], [0.698418, 1.694823, 6.801385], [2.109776, 3.995178, 6.206489], [3.521544, 6.323973, 17.34468], [4.891568, 0.272222, 16.702299], [3.521544, 1.735519, 18.655945], [4.846824, 4.236998, 18.934156], [3.521544, -1.848606, 19.972915], [4.902589, 0.426322, 20.684962], [3.521544, 2.849964, 21.18855], [4.946751, 5.161186, 21.776769], [3.521544, 1.015545, 0.516288], [4.929856, 3.388158, 1.06792], [3.521544, 5.769764, 1.64235], [4.935835, 8.014175, 2.353575], [3.521544, 2.044735, 3.197549], [4.930712, 4.490151, 3.616986], [3.521544, 6.356494, 5.295992], [4.933863, 0.303724, 4.890949], [3.521544, 2.724422, 16.123781], [4.944065, 4.973217, 15.428357], [3.521544, -1.131125, 14.701222], [4.922315, 1.239147, 14.091044], [3.521544, 3.586193, 13.409478], [4.934889, 5.926681, 12.761928], [3.521544, -0.186039, 12.078403], [4.932394, 2.160553, 11.438788], [3.521544, 4.52948, 10.768824], [4.933193, 6.865405, 10.096767], [3.521544, 0.745261, 9.422792], [4.932339, 3.104046, 8.826244], [3.521544, 5.462503, 8.089692], [4.932829, 7.766845, 7.440219], [3.521544, 1.694615, 6.798756], [4.933312, 3.995178, 6.206489], [6.298637, 6.473944, 17.307482], [7.756972, 0.286048, 16.700631], [6.280717, 1.539248, 18.650262], [7.756972, 4.084911, 18.554917], [6.330676, -1.785865, 19.958167], [7.756972, 0.452097, 20.67644], [6.328546, 2.822341, 21.200792], [7.756972, 5.185224, 21.810026], [6.339978, 1.038351, 0.508778], [7.756972, 3.388852, 1.075893], [6.344914, 5.763105, 1.656045], [7.756972, 8.020418, 2.347675], [6.345033, 2.045193, 3.192732], [7.756972, 4.489978, 3.624272], [6.345018, 6.360661, 5.297113], [7.756972, 0.306729, 4.889566], [6.320117, 2.653111, 16.061478], [7.756972, 4.998693, 15.397339], [6.340989, -1.098884, 14.691907], [7.756972, 1.241145, 14.085173], [6.347175, 3.584198, 13.397796], [7.756972, 5.935876, 12.757258], [6.342969, -0.179969, 12.074928], [7.756972, 2.158362, 11.432841], [6.344293, 4.530358, 10.764413], [7.756972, 6.867198, 10.093648], [6.345138, 0.74671, 9.42242], [7.756972, 3.102069, 8.825785], [6.344317, 5.463435, 8.086092], [7.756972, 7.767755, 7.438952], [6.34467, 1.694823, 6.801385], [7.756972, 3.994412, 6.209004]]}}, {"cell": "Σ9(221) tilt boundary with one Bi", "site": "in place of one Al, with the grains slid, 8 neighbours at 2.74–3.10 Å and the next at 3.44", "energy_from_the_grain_eV": -0.913, "k_mesh": [6, 6, 2], "energy_eV": -63743.35628707958, "stress_GPa": [[-0.1244, -0.0, -0.0], [-0.0, -0.3593, -0.0837], [-0.0, -0.0837, -1.158]], "total_site_moment_bohr_magnetons": 0.0, "start_made_by": "relaxation in the learned potential PET-OMat", "start_angstrom": {"symbols": ["Al", "Al", "Al", "Al", "Al", "Al", "Al", "Al", "Al", "Al", "Al", "Al", "Al", "Al", "Al", "Al", "Al", "Al", "Al", "Al", "Al", "Al", "Al", "Al", "Al", "Al", "Al", "Al", "Al", "Al", "Al", "Al", "Bi", "Al", "Al", "Al", "Al", "Al", "Al", "Al", "Al", "Al", "Al", "Al", "Al", "Al", "Al", "Al", "Al", "Al", "Al", "Al", "Al", "Al", "Al", "Al", "Al", "Al", "Al", "Al", "Al", "Al", "Al", "Al", "Al", "Al", "Al", "Al", "Al", "Al", "Al", "Al", "Al", "Al", "Al", "Al", "Al", "Al", "Al", "Al", "Al", "Al", "Al", "Al", "Al", "Al", "Al", "Al", "Al", "Al", "Al", "Al", "Al", "Al", "Al", "Al"], "cell": [[8.470856, 0.0, 0.0], [0.0, 8.470856, 0.0], [0.0, -1.976533, 22.169873]], "positions": [[0.613648, 6.664236, 17.348678], [2.085541, 0.579454, 16.549775], [0.682037, 1.537257, 18.701349], [2.093541, 3.853062, 19.105996], [0.700065, -2.374922, 19.972865], [2.110975, -0.006952, 20.573826], [0.680797, 2.425524, 21.250245], [2.056904, 4.670665, 22.016539], [0.696818, 0.5754, 0.445238], [2.102217, 2.954452, 1.018735], [0.68067, 5.274696, 1.812088], [2.103459, 7.600907, 2.439917], [0.699921, 1.579987, 3.025541], [2.104901, 3.868316, 3.687334], [0.692761, 6.237428, 4.657195], [2.103079, 0.181647, 4.955362], [0.719647, 3.002094, 16.246717], [2.07038, 5.244316, 15.348904], [0.706158, -0.864809, 14.675777], [2.115426, 1.581984, 14.080802], [0.681297, 3.851558, 13.42247], [2.108033, 6.19968, 12.732008], [0.696417, 0.139761, 12.09855], [2.10687, 2.474057, 11.417239], [0.694895, 4.802049, 10.750842], [2.107006, 7.176052, 10.161327], [0.69719, 1.068481, 9.414531], [2.109215, 3.36853, 8.769618], [0.697539, 5.792003, 8.150222], [2.11041, 8.079993, 7.533049], [0.697728, 1.97393, 6.62737], [2.109071, 4.405084, 6.250988], [3.521543, 6.561797, 17.604601], [4.957546, 0.579454, 16.549775], [3.521543, 1.488014, 18.695662], [4.949546, 3.853062, 19.105996], [3.521543, -2.431003, 20.294534], [4.932112, -0.006952, 20.573826], [3.521543, 2.4386, 21.255895], [4.986183, 4.670665, 22.016539], [3.521543, 0.603599, 0.551784], [4.94087, 2.954452, 1.018735], [3.521543, 5.278366, 1.79838], [4.939628, 7.600907, 2.439917], [3.521543, 1.601394, 3.077628], [4.938186, 3.868316, 3.687334], [3.521543, 6.237315, 4.654401], [4.940008, 0.181647, 4.955362], [3.521543, 3.066712, 16.313538], [4.972707, 5.244316, 15.348904], [3.521543, -0.825432, 14.629307], [4.927661, 1.581984, 14.080802], [3.521543, 3.867211, 13.428634], [4.935054, 6.19968, 12.732008], [3.521543, 0.146647, 12.069637], [4.936217, 2.474057, 11.417239], [3.521543, 4.800031, 10.75118], [4.936081, 7.176052, 10.161327], [3.521543, 1.073611, 9.407546], [4.933872, 3.36853, 8.769618], [3.521543, 5.790006, 8.149361], [4.932677, 8.079993, 7.533049], [3.521543, 1.975574, 6.61419], [4.934016, 4.405084, 6.250988], [6.429439, 6.664236, 17.348678], [7.756971, 0.498926, 16.60372], [6.36105, 1.537257, 18.701349], [7.756971, 4.151421, 18.486822], [6.343022, -2.374922, 19.972865], [7.756971, -0.00619, 20.541753], [6.36229, 2.425524, 21.250245], [7.756971, 4.714165, 21.923876], [6.346269, 0.5754, 0.445238], [7.756971, 2.93599, 1.021723], [6.362416, 5.274696, 1.812088], [7.756971, 7.608216, 2.41092], [6.343166, 1.579987, 3.025541], [7.756971, 3.846489, 3.703161], [6.350326, 6.237428, 4.657195], [7.756971, 0.190002, 4.947685], [6.32344, 3.002094, 16.246717], [7.756971, 5.222632, 15.445782], [6.336929, -0.864809, 14.675777], [7.756971, 1.551754, 14.125288], [6.36179, 3.851558, 13.42247], [7.756971, 6.196419, 12.763752], [6.34667, 0.139761, 12.09855], [7.756971, 2.462007, 11.42183], [6.348192, 4.802049, 10.750842], [7.756971, 7.175998, 10.170764], [6.345897, 1.068481, 9.414531], [7.756971, 3.366401, 8.773287], [6.345548, 5.792003, 8.150222], [7.756971, 8.079025, 7.529593], [6.345359, 1.97393, 6.62737], [7.756971, 4.404544, 6.25679]]}, "relaxed_by_dft_angstrom": {"symbols": ["Al", "Al", "Al", "Al", "Al", "Al", "Al", "Al", "Al", "Al", "Al", "Al", "Al", "Al", "Al", "Al", "Al", "Al", "Al", "Al", "Al", "Al", "Al", "Al", "Al", "Al", "Al", "Al", "Al", "Al", "Al", "Al", "Bi", "Al", "Al", "Al", "Al", "Al", "Al", "Al", "Al", "Al", "Al", "Al", "Al", "Al", "Al", "Al", "Al", "Al", "Al", "Al", "Al", "Al", "Al", "Al", "Al", "Al", "Al", "Al", "Al", "Al", "Al", "Al", "Al", "Al", "Al", "Al", "Al", "Al", "Al", "Al", "Al", "Al", "Al", "Al", "Al", "Al", "Al", "Al", "Al", "Al", "Al", "Al", "Al", "Al", "Al", "Al", "Al", "Al", "Al", "Al", "Al", "Al", "Al", "Al"], "cell": [[8.470856, 0.0, 0.0], [0.0, 8.470856, 0.0], [0.0, -1.976533, 22.169873]], "positions": [[0.610741, 6.671225, 17.350788], [2.085818, 0.574913, 16.622341], [0.680814, 1.585006, 18.704109], [2.094869, 3.865351, 19.111042], [0.693589, -2.364856, 19.973361], [2.103608, -0.009272, 20.567421], [0.687234, 2.433877, 21.255621], [2.074587, 4.694324, 21.985372], [0.697349, 0.58986, 0.446177], [2.104136, 2.957581, 1.012436], [0.688271, 5.298612, 1.801038], [2.104125, 7.617804, 2.443572], [0.697389, 1.558241, 3.051789], [2.105436, 3.852279, 3.664013], [0.693227, 6.241629, 4.585144], [2.105513, 0.19581, 4.973499], [0.721522, 2.968457, 16.226236], [2.068106, 5.21146, 15.35804], [0.705155, -0.869255, 14.69827], [2.114625, 1.561305, 14.10142], [0.685705, 3.846479, 13.418106], [2.108282, 6.196801, 12.748985], [0.697704, 0.123139, 12.108134], [2.105595, 2.46157, 11.427478], [0.695183, 4.80721, 10.760747], [2.106411, 7.166814, 10.15531], [0.696149, 1.05739, 9.426446], [2.109293, 3.377194, 8.786494], [0.696502, 5.775854, 8.141005], [2.109541, 8.064063, 7.535524], [0.698862, 1.989482, 6.670211], [2.108075, 4.403422, 6.235273], [3.521543, 6.569171, 17.528382], [4.957269, 0.574913, 16.622341], [3.521543, 1.531278, 18.708659], [4.948218, 3.865351, 19.111042], [3.521543, -2.400825, 20.221739], [4.939479, -0.009272, 20.567421], [3.521543, 2.436506, 21.267015], [4.9685, 4.694324, 21.985372], [3.521543, 0.607729, 0.524342], [4.93895, 2.957581, 1.012436], [3.521543, 5.301626, 1.79723], [4.938962, 7.617804, 2.443572], [3.521543, 1.574965, 3.085933], [4.937651, 3.852279, 3.664013], [3.521543, 6.242175, 4.584594], [4.937574, 0.19581, 4.973499], [3.521543, 3.017504, 16.283534], [4.974981, 5.21146, 15.35804], [3.521543, -0.820947, 14.625949], [4.928461, 1.561305, 14.10142], [3.521543, 3.857455, 13.416029], [4.934804, 6.196801, 12.748985], [3.521543, 0.133967, 12.07536], [4.937492, 2.46157, 11.427478], [3.521543, 4.806624, 10.757123], [4.936676, 7.166814, 10.15531], [3.521543, 1.062859, 9.416947], [4.933793, 3.377194, 8.786494], [3.521543, 5.774231, 8.137631], [4.933546, 8.064063, 7.535524], [3.521543, 1.993484, 6.659324], [4.935012, 4.403422, 6.235273], [6.432346, 6.671225, 17.350788], [7.756971, 0.50638, 16.663439], [6.362273, 1.585006, 18.704109], [7.756971, 4.179974, 18.401747], [6.349497, -2.364856, 19.973361], [7.756971, 0.004669, 20.532622], [6.355852, 2.433877, 21.255621], [7.756971, 4.719751, 21.9142], [6.345738, 0.58986, 0.446177], [7.756971, 2.9448, 1.012163], [6.354815, 5.298612, 1.801038], [7.756971, 7.618681, 2.418491], [6.345698, 1.558241, 3.051789], [7.756971, 3.838512, 3.672935], [6.34986, 6.241629, 4.585144], [7.756971, 0.202039, 4.967764], [6.321565, 2.968457, 16.226236], [7.756971, 5.207069, 15.458665], [6.337931, -0.869255, 14.69827], [7.756971, 1.532896, 14.140351], [6.357381, 3.846479, 13.418106], [7.756971, 6.193824, 12.778332], [6.345382, 0.123139, 12.108134], [7.756971, 2.450098, 11.435341], [6.347904, 4.80721, 10.760747], [7.756971, 7.169791, 10.165321], [6.346938, 1.05739, 9.426446], [7.756971, 3.374439, 8.789637], [6.346585, 5.775854, 8.141005], [7.756971, 8.064705, 7.533557], [6.344224, 1.989482, 6.670211], [7.756971, 4.399113, 6.240058]]}}, {"cell": "Σ9(221) tilt boundary with one Bi", "site": "interstitial, with like sites only 2.79 Å apart, 6 neighbours at 2.83–3.03 Å and the next at 3.47", "energy_from_the_grain_eV": -0.869, "k_mesh": [6, 6, 2], "energy_eV": -64283.45948982286, "stress_GPa": [[-0.7247, 0.0005, 0.0045], [0.0005, -1.6169, 0.0739], [0.0045, 0.0739, -2.7107]], "total_site_moment_bohr_magnetons": 0.0, "start_made_by": "relaxation in the learned potential PET-OMat", "start_angstrom": {"symbols": ["Al", "Al", "Al", "Al", "Al", "Al", "Al", "Al", "Al", "Al", "Al", "Al", "Al", "Al", "Al", "Al", "Al", "Al", "Al", "Al", "Al", "Al", "Al", "Al", "Al", "Al", "Al", "Al", "Al", "Al", "Al", "Al", "Al", "Al", "Al", "Al", "Al", "Al", "Al", "Al", "Al", "Al", "Al", "Al", "Al", "Al", "Al", "Al", "Al", "Al", "Al", "Al", "Al", "Al", "Al", "Al", "Al", "Al", "Al", "Al", "Al", "Al", "Al", "Al", "Al", "Al", "Al", "Al", "Al", "Al", "Al", "Al", "Al", "Al", "Al", "Al", "Al", "Al", "Al", "Al", "Al", "Al", "Al", "Al", "Al", "Al", "Al", "Al", "Al", "Al", "Al", "Al", "Al", "Al", "Al", "Al", "Bi"], "cell": [[8.470856, 0.0, 0.0], [0.0, 8.470856, 0.0], [0.0, -1.976533, 22.169873]], "positions": [[0.709597, 6.217597, 17.257716], [1.974755, 0.14372, 16.475325], [0.771239, 1.710183, 18.553429], [0.90603, 4.580885, 19.49408], [0.706009, -1.247069, 19.815884], [2.128848, 0.866231, 20.779174], [0.68993, 3.040162, 21.529222], [2.109385, 5.507051, 21.805626], [0.698524, 1.342474, 0.422087], [2.108381, 3.59155, 1.310736], [0.687146, 6.174668, 1.774797], [2.100676, 8.472277, 2.301507], [0.6978, 2.320076, 3.611291], [2.106212, 4.800623, 3.671153], [0.698322, 6.280069, 5.501803], [2.113128, 0.148046, 4.893936], [0.725292, 2.467027, 15.828205], [2.132583, 4.832273, 15.350528], [0.674492, -1.308963, 14.597597], [2.116126, 1.039805, 13.912432], [0.700457, 3.418813, 13.289041], [2.106756, 5.740542, 12.682623], [0.696399, -0.360767, 11.991375], [2.110594, 1.996443, 11.340556], [0.698339, 4.341962, 10.67867], [2.107661, 6.676534, 10.049666], [0.696178, 0.590347, 9.389189], [2.109612, 2.931158, 8.737545], [0.697394, 5.264692, 8.049676], [2.110395, 7.63427, 7.480049], [0.698408, 1.527838, 6.760519], [2.110835, 3.78604, 6.101369], [3.515064, 6.526301, 17.311501], [5.062513, 0.14253, 16.478121], [3.519841, 0.945906, 18.47697], [6.184748, 4.582748, 19.504224], [3.524749, -1.451408, 19.981228], [4.915616, 0.866628, 20.777602], [3.519221, 3.114625, 21.460575], [4.93782, 5.503901, 21.801874], [3.522022, 1.370945, 0.488269], [4.93188, 3.590048, 1.311961], [3.522198, 6.143706, 1.783032], [4.943877, 8.471853, 2.299741], [3.519504, 2.308316, 3.576857], [4.938283, 4.799926, 3.671717], [3.522281, 6.280563, 5.498974], [4.93061, 0.14826, 4.892989], [3.514758, 2.448998, 15.940853], [4.8988, 4.83445, 15.351489], [3.517701, -1.296484, 14.616623], [4.91818, 1.041388, 13.916299], [3.517279, 3.407211, 13.325408], [4.928336, 5.740159, 12.682631], [3.518327, -0.377243, 11.988218], [4.926539, 1.996364, 11.340962], [3.518559, 4.344077, 10.694246], [4.930725, 6.676119, 10.04913], [3.520357, 0.587142, 9.386758], [4.931872, 2.93109, 8.737614], [3.520803, 5.265299, 8.052434], [4.934115, 7.634432, 7.47965], [3.521446, 1.527796, 6.764331], [4.93213, 3.785924, 6.10178], [6.3275, 6.214128, 17.26035], [7.753887, 0.066185, 16.765555], [6.27972, 1.712376, 18.555229], [7.768251, 3.794865, 17.635033], [6.344576, -1.244424, 19.814581], [7.758525, 0.87662, 20.722871], [6.349415, 3.036976, 21.536898], [7.760931, 5.524515, 21.711346], [6.345441, 1.342171, 0.42102], [7.757039, 3.550802, 1.316126], [6.356859, 6.175561, 1.77788], [7.757547, 8.503442, 2.300814], [6.342117, 2.319596, 3.609322], [7.758195, 4.799671, 3.665198], [6.346094, 6.280241, 5.501657], [7.757392, 0.145201, 4.893164], [6.30417, 2.475191, 15.838672], [7.751759, 4.863501, 15.187436], [6.359076, -1.30976, 14.599442], [7.749309, 1.025942, 13.992955], [6.334154, 3.417936, 13.291609], [7.752531, 5.75953, 12.612402], [6.337942, -0.360946, 11.991801], [7.753687, 1.990424, 11.370057], [6.339212, 4.34164, 10.679032], [7.754661, 6.684062, 10.032234], [6.344356, 0.59031, 9.388945], [7.756054, 2.926419, 8.743197], [6.344255, 5.264653, 8.049782], [7.757678, 7.638214, 7.473553], [6.344291, 1.527674, 6.760314], [7.756765, 3.785249, 6.10249], [3.549912, 3.904107, 18.559833]]}, "relaxed_by_dft_angstrom": {"symbols": ["Al", "Al", "Al", "Al", "Al", "Al", "Al", "Al", "Al", "Al", "Al", "Al", "Al", "Al", "Al", "Al", "Al", "Al", "Al", "Al", "Al", "Al", "Al", "Al", "Al", "Al", "Al", "Al", "Al", "Al", "Al", "Al", "Al", "Al", "Al", "Al", "Al", "Al", "Al", "Al", "Al", "Al", "Al", "Al", "Al", "Al", "Al", "Al", "Al", "Al", "Al", "Al", "Al", "Al", "Al", "Al", "Al", "Al", "Al", "Al", "Al", "Al", "Al", "Al", "Al", "Al", "Al", "Al", "Al", "Al", "Al", "Al", "Al", "Al", "Al", "Al", "Al", "Al", "Al", "Al", "Al", "Al", "Al", "Al", "Al", "Al", "Al", "Al", "Al", "Al", "Al", "Al", "Al", "Al", "Al", "Al", "Bi"], "cell": [[8.470856, 0.0, 0.0], [0.0, 8.470856, 0.0], [0.0, -1.976533, 22.169873]], "positions": [[0.687932, 6.248593, 17.261515], [2.019455, 0.139979, 16.536911], [0.729418, 1.656096, 18.57128], [0.97848, 4.592189, 19.47044], [0.699904, -1.27685, 19.866069], [2.119789, 0.842305, 20.783394], [0.6876, 3.047822, 21.539276], [2.095829, 5.523129, 21.831506], [0.697003, 1.358754, 0.463723], [2.117317, 3.611217, 1.284592], [0.690376, 6.188777, 1.778235], [2.109839, 8.478655, 2.314367], [0.702829, 2.321361, 3.645289], [2.107569, 4.785706, 3.63919], [0.69648, 6.269434, 5.430594], [2.110919, 0.147745, 4.903966], [0.729985, 2.468312, 15.874912], [2.116941, 4.825155, 15.348633], [0.682072, -1.295109, 14.603595], [2.114366, 1.046947, 13.935272], [0.698258, 3.414633, 13.294589], [2.1069, 5.746228, 12.679912], [0.69619, -0.364863, 11.991547], [2.111089, 1.991693, 11.340082], [0.699234, 4.341986, 10.681792], [2.107196, 6.673858, 10.039755], [0.695301, 0.579869, 9.382398], [2.10907, 2.933166, 8.735542], [0.695892, 5.266219, 8.029908], [2.105145, 7.622476, 7.459388], [0.696649, 1.537145, 6.755825], [2.110058, 3.789756, 6.071432], [3.516947, 6.485839, 17.282655], [5.019232, 0.138807, 16.539831], [3.518732, 0.991581, 18.523459], [6.105456, 4.597721, 19.481312], [3.519575, -1.44777, 19.971571], [4.921525, 0.844471, 20.783943], [3.520259, 3.138374, 21.429134], [4.949352, 5.523248, 21.828844], [3.521991, 1.377699, 0.502272], [4.92595, 3.60916, 1.286985], [3.523553, 6.151123, 1.756677], [4.936566, 8.479427, 2.313917], [3.522753, 2.316757, 3.624851], [4.935883, 4.785049, 3.639965], [3.520256, 6.268783, 5.434558], [4.929799, 0.147133, 4.903822], [3.517103, 2.45019, 15.933321], [4.920029, 4.82515, 15.347339], [3.519352, -1.292554, 14.612947], [4.92307, 1.047146, 13.937169], [3.518994, 3.413494, 13.31308], [4.932577, 5.746272, 12.679806], [3.519778, -0.37617, 11.984527], [4.92749, 1.991567, 11.340735], [3.519759, 4.347718, 10.690712], [4.932193, 6.674035, 10.039747], [3.519579, 0.577622, 9.382118], [4.930025, 2.932941, 8.73597], [3.519821, 5.266757, 8.031476], [4.934222, 7.622328, 7.459245], [3.520409, 1.536683, 6.759929], [4.930369, 3.789423, 6.07181], [6.350793, 6.246032, 17.260801], [7.754491, 0.095452, 16.692281], [6.314428, 1.661119, 18.574182], [7.765068, 3.81319, 17.663544], [6.338463, -1.269193, 19.860671], [7.757513, 0.847745, 20.742417], [6.354446, 3.045288, 21.545345], [7.759245, 5.506854, 21.71284], [6.347563, 1.358363, 0.462394], [7.757774, 3.570032, 1.303412], [6.355294, 6.189831, 1.780993], [7.758439, 8.495961, 2.308074], [6.343067, 2.321761, 3.645921], [7.757788, 4.778974, 3.640657], [6.344074, 6.268807, 5.430756], [7.755779, 0.147325, 4.898952], [6.304635, 2.470659, 15.883619], [7.754182, 4.843321, 15.230377], [6.356088, -1.295308, 14.604048], [7.752863, 1.049423, 13.996582], [6.340123, 3.413689, 13.296824], [7.754812, 5.760133, 12.635816], [6.343082, -0.364778, 11.991739], [7.754633, 1.988334, 11.362667], [6.340094, 4.341706, 10.682637], [7.754955, 6.676803, 10.029848], [6.343629, 0.579906, 9.382589], [7.754934, 2.925405, 8.736913], [6.343588, 5.26601, 8.03015], [7.755, 7.622904, 7.452022], [6.343941, 1.536885, 6.756], [7.755421, 3.79282, 6.081274], [3.547065, 3.88236, 18.496664]]}}, {"cell": "clean Σ5(100) twist boundary", "dft_version": "0.2.0", "k_mesh": [6, 6, 3], "energy_eV": -54036.166328164334, "stress_GPa": [[-0.0822, -0.0, -0.0], [-0.0, -0.0822, -0.0], [-0.0, -0.0, 0.0607]], "total_site_moment_bohr_magnetons": 0.0, "start_made_by": "relaxation in the learned potential PET-OMat", "start_angstrom": {"symbols": ["Al", "Al", "Al", "Al", "Al", "Al", "Al", "Al", "Al", "Al", "Al", "Al", "Al", "Al", "Al", "Al", "Al", "Al", "Al", "Al", "Al", "Al", "Al", "Al", "Al", "Al", "Al", "Al", "Al", "Al", "Al", "Al", "Al", "Al", "Al", "Al", "Al", "Al", "Al", "Al", "Al", "Al", "Al", "Al", "Al", "Al", "Al", "Al", "Al", "Al", "Al", "Al", "Al", "Al", "Al", "Al", "Al", "Al", "Al", "Al", "Al", "Al", "Al", "Al", "Al", "Al", "Al", "Al", "Al", "Al", "Al", "Al", "Al", "Al", "Al", "Al", "Al", "Al", "Al", "Al", "Al", "Al", "Al", "Al", "Al", "Al", "Al", "Al", "Al", "Al", "Al", "Al", "Al", "Al", "Al", "Al", "Al", "Al", "Al", "Al"], "cell": [[8.470856, -2.823619, 0.0], [2.823619, 8.470856, 0.0], [0.0, 0.0, 20.58118]], "positions": [[8.517348, 2.844556, 16.66995], [2.781932, 2.82742, 16.66995], [2.834589, 5.615518, 16.66995], [8.473259, -2.81125, 16.311256], [8.464691, 0.056458, 16.66995], [9.920621, 4.264508, 18.564726], [4.254542, 4.212245, 18.564726], [7.044739, 1.459731, 18.564726], [1.37866, 1.407468, 18.564726], [9.885069, 1.424179, 18.669781], [8.473259, -2.81125, 0.010575], [8.441166, 0.01329, 0.010575], [8.47418, 2.868081, 0.010575], [2.8251, 2.803895, 0.010575], [2.858114, 5.658686, 0.010575], [1.37866, 1.407468, 2.037605], [9.885069, 1.424179, 1.93255], [9.920621, 4.264508, 2.037605], [4.254542, 4.212245, 2.037605], [7.044739, 1.459731, 2.037605], [2.781932, 2.82742, 3.932381], [2.834589, 5.615518, 3.932381], [5.64964, 2.835988, 4.291075], [8.464691, 0.056458, 3.932381], [8.517348, 2.844556, 3.932381], [3.141691, 6.536823, 14.222971], [8.15759, -0.864847, 14.222971], [7.596043, 3.151658, 14.222971], [9.885069, 1.424179, 14.581665], [3.703238, 2.520319, 14.222971], [7.943236, 1.160232, 12.328196], [1.678159, 2.305965, 12.328196], [9.621122, 3.366012, 12.328196], [3.356045, 4.511744, 12.328196], [5.64964, 2.835988, 12.22314], [9.885069, 1.424179, 10.301166], [3.654588, 2.527399, 10.301166], [3.13461, 6.488174, 10.301166], [8.16467, -0.816198, 10.301166], [7.644692, 3.144577, 10.301166], [3.356045, 4.511744, 8.274135], [8.473259, -2.81125, 8.379191], [7.943236, 1.160232, 8.274135], [1.678159, 2.305965, 8.274135], [9.621122, 3.366012, 8.274135], [8.15759, -0.864847, 6.37936], [7.596043, 3.151658, 6.37936], [9.885069, 1.424179, 6.020666], [3.703238, 2.520319, 6.37936], [3.141691, 6.536823, 6.37936], [2.870111, 0.020937, 16.66995], [8.42917, 5.651039, 16.66995], [5.658208, -0.03172, 16.66995], [5.64964, 2.835988, 16.311256], [5.641073, 5.703696, 16.66995], [4.273384, 1.44089, 18.564726], [7.078161, -1.434993, 18.564726], [4.22112, 7.106969, 18.564726], [7.025897, 4.231086, 18.564726], [4.237831, -1.39944, 18.669781], [5.64964, 2.835988, 0.010575], [5.617548, 5.660528, 0.010575], [2.826943, 0.044462, 0.010575], [8.472338, 5.627514, 0.010575], [5.681733, 0.011448, 0.010575], [7.025897, 4.231086, 2.037605], [4.237831, -1.39944, 1.93255], [4.273384, 1.44089, 2.037605], [7.078161, -1.434993, 2.037605], [4.22112, 7.106969, 2.037605], [8.42917, 5.651039, 3.932381], [5.658208, -0.03172, 3.932381], [0.002403, 0.012369, 4.291075], [5.641073, 5.703696, 3.932381], [2.870111, 0.020937, 3.932381], [5.96531, 0.889586, 14.222971], [5.333971, 4.782391, 14.222971], [1.948805, 0.328039, 14.222971], [4.237831, -1.39944, 14.581665], [9.350475, 5.343937, 14.222971], [5.119617, 6.80747, 12.328196], [7.325396, 5.129583, 12.328196], [3.973885, 0.542393, 12.328196], [6.179664, -1.135494, 12.328196], [0.002403, 0.012369, 12.22314], [4.237831, -1.39944, 10.301166], [9.301826, 5.351018, 10.301166], [5.958229, 0.840936, 10.301166], [5.341052, 4.83104, 10.301166], [1.997455, 0.320958, 10.301166], [6.179664, -1.135494, 8.274135], [5.64964, 2.835988, 8.379191], [5.119617, 6.80747, 8.274135], [7.325396, 5.129583, 8.274135], [3.973885, 0.542393, 8.274135], [5.333971, 4.782391, 6.37936], [1.948805, 0.328039, 6.37936], [4.237831, -1.39944, 6.020666], [9.350475, 5.343937, 6.37936], [5.96531, 0.889586, 6.37936]]}, "relaxed_by_dft_angstrom": {"symbols": ["Al", "Al", "Al", "Al", "Al", "Al", "Al", "Al", "Al", "Al", "Al", "Al", "Al", "Al", "Al", "Al", "Al", "Al", "Al", "Al", "Al", "Al", "Al", "Al", "Al", "Al", "Al", "Al", "Al", "Al", "Al", "Al", "Al", "Al", "Al", "Al", "Al", "Al", "Al", "Al", "Al", "Al", "Al", "Al", "Al", "Al", "Al", "Al", "Al", "Al", "Al", "Al", "Al", "Al", "Al", "Al", "Al", "Al", "Al", "Al", "Al", "Al", "Al", "Al", "Al", "Al", "Al", "Al", "Al", "Al", "Al", "Al", "Al", "Al", "Al", "Al", "Al", "Al", "Al", "Al", "Al", "Al", "Al", "Al", "Al", "Al", "Al", "Al", "Al", "Al", "Al", "Al", "Al", "Al", "Al", "Al", "Al", "Al", "Al", "Al"], "cell": [[8.470856, -2.823619, 0.0], [2.823619, 8.470856, 0.0], [0.0, 0.0, 20.58118]], "positions": [[8.516892, 2.835387, 16.662314], [2.782389, 2.836589, 16.662314], [2.825421, 5.615974, 16.662314], [8.473259, -2.811249, 16.359196], [8.47386, 0.056002, 16.662314], [9.909725, 4.260943, 18.573908], [4.250977, 4.223141, 18.573908], [7.048304, 1.448835, 18.573908], [1.389556, 1.411033, 18.573908], [9.885068, 1.424179, 18.658242], [8.473259, -2.811249, 0.010576], [8.453695, 0.012795, 0.010576], [8.473685, 2.855552, 0.010576], [2.825596, 2.816424, 0.010576], [2.845586, 5.659181, 0.010576], [1.389556, 1.411033, 2.028423], [9.885068, 1.424179, 1.944089], [9.909725, 4.260943, 2.028423], [4.250977, 4.223141, 2.028423], [7.048304, 1.448835, 2.028423], [2.782389, 2.836589, 3.940017], [2.825421, 5.615974, 3.940017], [5.64964, 2.835988, 4.243135], [8.47386, 0.056002, 3.940017], [8.516892, 2.835387, 3.940017], [3.134082, 6.541959, 14.230607], [8.165199, -0.869983, 14.230607], [7.590907, 3.144048, 14.230607], [9.885068, 1.424179, 14.533725], [3.708374, 2.527928, 14.230607], [7.933846, 1.153654, 12.319013], [1.684737, 2.296575, 12.319013], [9.614544, 3.375401, 12.319013], [3.365435, 4.518322, 12.319013], [5.64964, 2.835988, 12.234679], [9.885068, 1.424179, 10.301166], [3.66171, 2.53772, 10.301166], [3.12429, 6.495295, 10.301166], [8.174991, -0.823319, 10.301166], [7.637571, 3.134256, 10.301166], [3.365435, 4.518322, 8.283318], [8.473259, -2.811249, 8.367652], [7.933846, 1.153654, 8.283318], [1.684737, 2.296575, 8.283318], [9.614544, 3.375401, 8.283318], [8.165199, -0.869983, 6.371724], [7.590907, 3.144048, 6.371724], [9.885068, 1.424179, 6.068606], [3.708374, 2.527928, 6.371724], [3.134082, 6.541959, 6.371724], [2.869654, 0.011768, 16.662314], [8.429627, 5.660208, 16.662314], [5.649039, -0.031263, 16.662314], [5.64964, 2.835988, 16.359196], [5.650242, 5.703239, 16.662314], [4.262487, 1.437325, 18.573908], [7.074596, -1.424096, 18.573908], [4.224685, 7.096072, 18.573908], [7.036793, 4.234651, 18.573908], [4.237831, -1.39944, 18.658242], [5.64964, 2.835988, 0.010576], [5.630077, 5.660033, 0.010576], [2.826447, 0.031933, 0.010576], [8.472833, 5.640043, 0.010576], [5.669204, 0.011943, 0.010576], [7.036793, 4.234651, 2.028423], [4.237831, -1.39944, 1.944089], [4.262487, 1.437325, 2.028423], [7.074596, -1.424096, 2.028423], [4.224685, 7.096072, 2.028423], [8.429627, 5.660208, 3.940017], [5.649039, -0.031263, 3.940017], [0.002403, 0.01237, 4.243135], [5.650242, 5.703239, 3.940017], [2.869654, 0.011768, 3.940017], [5.957701, 0.894722, 14.230607], [5.34158, 4.777254, 14.230607], [1.943669, 0.32043, 14.230607], [4.237831, -1.39944, 14.533725], [9.355611, 5.351546, 14.230607], [5.110227, 6.800892, 12.319013], [7.331974, 5.120194, 12.319013], [3.967307, 0.551783, 12.319013], [6.189053, -1.128916, 12.319013], [0.002403, 0.01237, 12.234679], [4.237831, -1.39944, 10.301166], [9.308947, 5.361338, 10.301166], [5.947909, 0.848057, 10.301166], [5.351372, 4.823919, 10.301166], [1.990334, 0.310638, 10.301166], [6.189053, -1.128916, 8.283318], [5.64964, 2.835988, 8.367652], [5.110227, 6.800892, 8.283318], [7.331974, 5.120194, 8.283318], [3.967307, 0.551783, 8.283318], [5.34158, 4.777254, 6.371724], [1.943669, 0.32043, 6.371724], [4.237831, -1.39944, 6.068606], [9.355611, 5.351546, 6.371724], [5.957701, 0.894722, 6.371724]]}}, {"cell": "Σ5(100) twist boundary with one Bi", "site": "in place of one Al, 0.1 Å from site 2, 12 neighbours at 2.97–3.12 Å and the next at 3.94", "energy_from_the_grain_eV": -0.944, "k_mesh": [6, 6, 3], "energy_eV": -65905.60852551828, "stress_GPa": [[-0.9004, -0.0, 0.0], [-0.0, -0.9004, 0.0], [0.0, 0.0, -0.9002]], "total_site_moment_bohr_magnetons": 0.0, "start_made_by": "relaxation in the learned potential PET-OMat", "start_angstrom": {"symbols": ["Al", "Al", "Al", "Al", "Al", "Al", "Al", "Al", "Al", "Al", "Al", "Al", "Al", "Al", "Al", "Al", "Al", "Al", "Al", "Al", "Al", "Al", "Al", "Al", "Al", "Al", "Al", "Al", "Al", "Al", "Al", "Al", "Al", "Al", "Al", "Al", "Al", "Al", "Al", "Al", "Al", "Al", "Al", "Al", "Al", "Al", "Al", "Al", "Al", "Al", "Al", "Al", "Al", "Al", "Al", "Al", "Al", "Al", "Al", "Al", "Al", "Al", "Al", "Al", "Al", "Al", "Al", "Al", "Al", "Al", "Al", "Al", "Bi", "Al", "Al", "Al", "Al", "Al", "Al", "Al", "Al", "Al", "Al", "Al", "Al", "Al", "Al", "Al", "Al", "Al", "Al", "Al", "Al", "Al", "Al", "Al", "Al", "Al", "Al", "Al"], "cell": [[8.470856, -2.823619, 0.0], [2.823619, 8.470856, 0.0], [0.0, 0.0, 20.58118]], "positions": [[8.523459, 2.839352, 16.65108], [2.777257, 2.839561, 16.65108], [2.828944, 5.614912, 16.651568], [8.473976, -2.807781, 16.357474], [8.471772, 0.064, 16.651568], [9.914236, 4.263223, 18.553086], [4.257631, 4.226127, 18.546734], [7.043085, 1.452787, 18.546734], [1.386479, 1.415689, 18.553086], [9.885786, 1.427647, 18.632776], [8.473976, -2.807781, -0.019481], [8.450441, 0.028403, -0.030411], [8.460968, 2.849847, -0.034486], [2.839747, 2.829065, -0.034486], [2.850275, 5.65051, -0.030411], [1.433176, 1.450379, 1.932594], [9.885786, 1.427647, 1.914358], [9.86754, 4.228533, 1.932594], [4.241735, 4.202004, 2.009209], [7.058981, 1.476909, 2.009209], [2.77172, 2.767996, 3.943203], [2.813223, 5.481873, 3.96539], [5.650358, 2.839457, 4.243196], [8.487493, 0.19704, 3.96539], [8.528996, 2.910917, 3.943203], [3.136457, 6.549329, 14.236], [8.164259, -0.870415, 14.236], [7.589979, 3.150365, 14.237008], [9.885786, 1.427647, 14.527867], [3.710736, 2.528548, 14.237008], [7.937716, 1.155303, 12.340616], [1.685149, 2.29743, 12.335795], [9.615566, 3.381484, 12.335795], [3.363, 4.52361, 12.340616], [5.650358, 2.839457, 12.257278], [9.885786, 1.427647, 10.34102], [3.6657, 2.536908, 10.345193], [3.122848, 6.502536, 10.320448], [8.177867, -0.823623, 10.320448], [7.635015, 3.142005, 10.345193], [3.379865, 4.495466, 8.347134], [8.473976, -2.807781, 8.369888], [7.92085, 1.183448, 8.347134], [1.694611, 2.308664, 8.33091], [9.606104, 3.37025, 8.33091], [8.170984, -0.778935, 6.468056], [7.585771, 3.135162, 6.391822], [9.885786, 1.427647, 6.115438], [3.714945, 2.543751, 6.391822], [3.129732, 6.457848, 6.468056], [2.874901, 0.018043, 16.651568], [8.425814, 5.660871, 16.651568], [5.650252, -0.033644, 16.65108], [5.650358, 2.839457, 16.357169], [5.650463, 5.712557, 16.65108], [4.263688, 1.44673, 18.546734], [7.074125, -1.424421, 18.553086], [4.22659, 7.103335, 18.553086], [7.037026, 4.232184, 18.546734], [4.238548, -1.395971, 18.632776], [5.650358, 2.839457, -0.012921], [5.639967, 5.650068, -0.034486], [2.839304, 0.039373, -0.030411], [8.461411, 5.63954, -0.030411], [5.660748, 0.028846, -0.034486], [7.012904, 4.248079, 2.009209], [4.238548, -1.395971, 1.914358], [4.28781, 1.430835, 2.009209], [7.039435, -1.377725, 1.932594], [4.26128, 7.056639, 1.932594], [8.292775, 5.676592, 3.96539], [5.721817, -0.03918, 3.943203], [0.00312, 0.015838, 4.259855], [5.578898, 5.718094, 3.943203], [3.007941, 0.002321, 3.96539], [5.961266, 0.899836, 14.237008], [5.339449, 4.779078, 14.237008], [1.940486, 0.325556, 14.236], [4.238548, -1.395971, 14.527867], [9.360228, 5.353357, 14.236], [5.10833, 6.804666, 12.335795], [7.334511, 5.126815, 12.340616], [3.966204, 0.5521, 12.340616], [6.192385, -1.125752, 12.335795], [0.00312, 0.015838, 12.245862], [4.238548, -1.395971, 10.34102], [9.313436, 5.366965, 10.320448], [5.952907, 0.854798, 10.345193], [5.347808, 4.824115, 10.345193], [1.987279, 0.311948, 10.320448], [6.181151, -1.116289, 8.33091], [5.650358, 2.839457, 8.399821], [5.119564, 6.795203, 8.33091], [7.306367, 5.109949, 8.347134], [3.994348, 0.568965, 8.347134], [5.354652, 4.77487, 6.391822], [2.031966, 0.318831, 6.468056], [4.238548, -1.395971, 6.115438], [9.268748, 5.360082, 6.468056], [5.946063, 0.904044, 6.391822]]}, "relaxed_by_dft_angstrom": {"symbols": ["Al", "Al", "Al", "Al", "Al", "Al", "Al", "Al", "Al", "Al", "Al", "Al", "Al", "Al", "Al", "Al", "Al", "Al", "Al", "Al", "Al", "Al", "Al", "Al", "Al", "Al", "Al", "Al", "Al", "Al", "Al", "Al", "Al", "Al", "Al", "Al", "Al", "Al", "Al", "Al", "Al", "Al", "Al", "Al", "Al", "Al", "Al", "Al", "Al", "Al", "Al", "Al", "Al", "Al", "Al", "Al", "Al", "Al", "Al", "Al", "Al", "Al", "Al", "Al", "Al", "Al", "Al", "Al", "Al", "Al", "Al", "Al", "Bi", "Al", "Al", "Al", "Al", "Al", "Al", "Al", "Al", "Al", "Al", "Al", "Al", "Al", "Al", "Al", "Al", "Al", "Al", "Al", "Al", "Al", "Al", "Al", "Al", "Al", "Al", "Al"], "cell": [[8.470856, -2.823619, 0.0], [2.823619, 8.470856, 0.0], [0.0, 0.0, 20.58118]], "positions": [[8.524371, 2.842206, 16.654372], [2.776344, 2.836708, 16.654372], [2.828741, 5.616883, 16.655794], [8.473976, -2.807781, 16.353427], [8.471974, 0.06203, 16.655794], [9.914039, 4.266463, 18.56049], [4.256249, 4.226272, 18.547955], [7.044467, 1.452641, 18.547955], [1.386676, 1.41245, 18.56049], [9.885786, 1.427647, 18.639208], [8.473976, -2.807781, 0.004817], [8.451783, 0.026891, -0.021988], [8.468434, 2.862599, -0.02274], [2.832281, 2.816315, -0.02274], [2.848932, 5.652023, -0.021988], [1.426147, 1.448004, 1.952517], [9.885786, 1.427647, 1.911097], [9.874569, 4.230909, 1.952517], [4.241021, 4.200591, 2.003337], [7.059695, 1.478322, 2.003337], [2.783682, 2.781666, 3.931819], [2.817065, 5.499234, 3.948801], [5.650358, 2.839457, 4.250647], [8.483651, 0.17968, 3.948801], [8.517034, 2.897247, 3.931819], [3.13831, 6.549055, 14.236375], [8.162405, -0.870142, 14.236375], [7.592172, 3.152571, 14.236609], [9.885786, 1.427647, 14.539064], [3.708543, 2.526342, 14.236609], [7.938694, 1.155876, 12.339993], [1.684013, 2.300334, 12.335222], [9.616702, 3.378579, 12.335222], [3.362021, 4.523038, 12.339993], [5.650358, 2.839457, 12.254943], [9.885786, 1.427647, 10.333872], [3.663807, 2.534389, 10.338809], [3.124447, 6.502498, 10.31875], [8.176269, -0.823584, 10.31875], [7.636909, 3.144525, 10.338809], [3.376298, 4.497792, 8.340452], [8.473976, -2.807781, 8.35715], [7.924417, 1.181122, 8.340452], [1.692383, 2.310128, 8.324191], [9.608333, 3.368785, 8.324191], [8.165633, -0.763152, 6.463278], [7.589582, 3.128304, 6.390623], [9.885786, 1.427647, 6.085922], [3.711133, 2.550609, 6.390623], [3.135082, 6.442066, 6.463278], [2.872931, 0.017841, 16.655794], [8.427784, 5.661073, 16.655794], [5.653107, -0.034557, 16.654372], [5.650358, 2.839457, 16.349127], [5.647609, 5.71347, 16.654372], [4.263542, 1.445348, 18.547955], [7.077364, -1.424225, 18.56049], [4.223351, 7.103139, 18.56049], [7.037173, 4.233566, 18.547955], [4.238548, -1.395971, 18.639208], [5.650358, 2.839457, -0.014721], [5.627216, 5.657533, -0.02274], [2.837792, 0.038031, -0.021988], [8.462924, 5.640882, -0.021988], [5.673499, 0.02138, -0.02274], [7.011492, 4.248794, 2.003337], [4.238548, -1.395971, 1.911097], [4.289223, 1.43012, 2.003337], [7.04181, -1.384754, 1.952517], [4.258905, 7.063668, 1.952517], [8.310135, 5.67275, 3.948801], [5.708148, -0.027219, 3.931819], [0.00312, 0.015838, 4.329784], [5.592567, 5.706133, 3.931819], [2.99058, 0.006164, 3.948801], [5.963472, 0.897642, 14.236609], [5.337243, 4.781271, 14.236609], [1.940759, 0.327409, 14.236375], [4.238548, -1.395971, 14.539064], [9.359956, 5.351504, 14.236375], [5.111235, 6.805801, 12.335222], [7.333939, 5.127794, 12.339993], [3.966777, 0.55112, 12.339993], [6.18948, -1.126888, 12.335222], [0.00312, 0.015838, 12.246561], [4.238548, -1.395971, 10.333872], [9.313399, 5.365368, 10.31875], [5.955426, 0.852906, 10.338809], [5.34529, 4.826008, 10.338809], [1.987317, 0.313546, 10.31875], [6.179686, -1.118518, 8.324191], [5.650358, 2.839457, 8.396162], [5.121029, 6.797432, 8.324191], [7.308693, 5.113516, 8.340452], [3.992023, 0.565397, 8.340452], [5.36151, 4.778681, 6.390623], [2.047748, 0.324181, 6.463278], [4.238548, -1.395971, 6.085922], [9.252967, 5.354732, 6.463278], [5.939205, 0.900232, 6.390623]]}}, {"cell": "Σ5(100) twist boundary with one Bi", "site": "in place of one Al, 0.3 Å from site 1, with like sites only 2.62 Å apart, 11 neighbours at 2.75–3.34 Å and the next at 3.69", "energy_from_the_grain_eV": -0.755, "k_mesh": [6, 6, 3], "energy_eV": -65905.41924923338, "stress_GPa": [[-0.9972, -0.0024, 0.1585], [-0.0024, -0.7977, -0.2453], [0.1585, -0.2453, -0.9014]], "total_site_moment_bohr_magnetons": 0.0, "start_made_by": "relaxation in the learned potential PET-OMat", "start_angstrom": {"symbols": ["Al", "Al", "Al", "Al", "Al", "Al", "Al", "Al", "Al", "Al", "Al", "Al", "Al", "Al", "Al", "Al", "Al", "Al", "Al", "Al", "Al", "Al", "Al", "Al", "Al", "Al", "Al", "Al", "Al", "Al", "Al", "Al", "Al", "Al", "Al", "Al", "Al", "Al", "Al", "Al", "Al", "Al", "Al", "Al", "Al", "Al", "Bi", "Al", "Al", "Al", "Al", "Al", "Al", "Al", "Al", "Al", "Al", "Al", "Al", "Al", "Al", "Al", "Al", "Al", "Al", "Al", "Al", "Al", "Al", "Al", "Al", "Al", "Al", "Al", "Al", "Al", "Al", "Al", "Al", "Al", "Al", "Al", "Al", "Al", "Al", "Al", "Al", "Al", "Al", "Al", "Al", "Al", "Al", "Al", "Al", "Al", "Al", "Al", "Al", "Al"], "cell": [[8.470856, -2.823619, 0.0], [2.823619, 8.470856, 0.0], [0.0, 0.0, 20.58118]], "positions": [[8.563704, 2.743965, 16.674419], [2.828083, 2.736251, 16.668802], [2.917233, 5.527024, 16.609521], [8.477458, -2.858498, 16.389766], [8.562347, -0.023227, 16.698603], [9.983782, 4.157587, 18.551879], [4.319072, 4.12861, 18.558679], [7.111698, 1.345441, 18.567161], [1.458308, 1.305503, 18.577241], [9.974752, 1.340406, 18.642076], [8.553669, -2.907986, -0.017247], [8.5381, -0.094785, -0.019044], [8.560874, 2.736557, -0.002065], [2.927665, 2.680776, -0.046037], [2.94435, 5.563216, -0.026439], [1.477154, 1.271062, 1.988925], [10.041521, 1.269903, 1.854202], [10.056351, 4.171737, 1.976418], [4.322682, 4.111965, 1.99257], [7.093253, 1.297063, 1.982659], [2.829246, 2.714559, 3.916378], [2.986806, 5.541133, 3.997842], [5.547642, 2.642517, 4.057189], [8.585462, -0.06548, 3.877456], [8.702425, 2.646641, 3.677336], [3.050599, 6.638061, 14.236867], [8.074566, -0.767062, 14.267104], [7.543018, 3.267952, 14.305925], [9.837062, 1.457523, 14.529316], [3.669136, 2.644903, 14.225279], [7.856021, 1.27736, 12.365591], [1.609226, 2.404077, 12.369266], [9.531464, 3.481011, 12.344241], [3.289606, 4.633136, 12.334618], [5.593931, 2.96901, 12.274406], [9.805022, 1.528548, 10.348705], [3.577703, 2.660554, 10.35229], [3.05487, 6.635819, 10.360536], [8.10747, -0.697449, 10.373407], [7.54678, 3.266756, 10.336088], [3.240469, 4.64538, 8.335096], [8.418426, -2.641156, 8.402374], [7.82963, 1.254281, 8.39731], [1.626398, 2.414152, 8.292265], [9.55095, 3.559755, 8.427445], [8.120038, -0.641501, 6.391935], [7.611365, 3.280871, 6.139474], [10.005291, 1.353853, 5.99917], [3.728133, 2.602973, 6.390303], [2.923842, 6.678, 6.419591], [2.920203, -0.08149, 16.672274], [8.474664, 5.559164, 16.670675], [5.742457, -0.124579, 16.609107], [5.655202, 2.791636, 16.391733], [5.740894, 5.623859, 16.698789], [4.342916, 1.325134, 18.543608], [7.137554, -1.520467, 18.562936], [4.288743, 6.996345, 18.56162], [7.10651, 4.129035, 18.589168], [4.325427, -1.491418, 18.64636], [5.715907, 2.717873, -0.013263], [5.719753, 5.550906, -0.004952], [2.902612, -0.103325, -0.014954], [8.558325, 5.525546, -0.001522], [5.743338, -0.106061, -0.011569], [7.115101, 4.100958, 1.977008], [4.338663, -1.513176, 1.945741], [4.307076, 1.277322, 1.988676], [7.154944, -1.520548, 2.000023], [4.334299, 6.963358, 2.020809], [8.535015, 5.524909, 3.898112], [5.75285, -0.176039, 3.999398], [0.03019, -0.043735, 4.213903], [5.792818, 5.546719, 3.911612], [2.925358, -0.118665, 3.947342], [5.875392, 0.997346, 14.240589], [5.252443, 4.881327, 14.264249], [1.895202, 0.442625, 14.307634], [4.189694, -1.367757, 14.528728], [9.314068, 5.4638, 14.224065], [5.038386, 6.923292, 12.369112], [7.25645, 5.225291, 12.356398], [3.880982, 0.667127, 12.355945], [6.108216, -1.009228, 12.346161], [-0.048697, 0.13624, 12.28389], [4.13701, -1.275161, 10.358016], [9.240145, 5.501385, 10.372953], [5.846052, 0.981512, 10.366633], [5.258225, 4.961159, 10.343753], [1.909903, 0.440471, 10.342393], [6.117775, -0.982344, 8.399638], [5.530039, 2.972157, 8.424721], [4.975377, 6.935006, 8.299735], [7.22126, 5.299327, 8.368004], [3.850939, 0.652416, 8.33427], [5.094932, 4.964155, 6.361233], [1.879659, 0.435797, 6.326936], [4.129772, -1.407971, 6.117819], [9.362247, 5.678548, 6.410036], [5.789278, 0.88202, 6.412428]]}, "relaxed_by_dft_angstrom": {"symbols": ["Al", "Al", "Al", "Al", "Al", "Al", "Al", "Al", "Al", "Al", "Al", "Al", "Al", "Al", "Al", "Al", "Al", "Al", "Al", "Al", "Al", "Al", "Al", "Al", "Al", "Al", "Al", "Al", "Al", "Al", "Al", "Al", "Al", "Al", "Al", "Al", "Al", "Al", "Al", "Al", "Al", "Al", "Al", "Al", "Al", "Al", "Bi", "Al", "Al", "Al", "Al", "Al", "Al", "Al", "Al", "Al", "Al", "Al", "Al", "Al", "Al", "Al", "Al", "Al", "Al", "Al", "Al", "Al", "Al", "Al", "Al", "Al", "Al", "Al", "Al", "Al", "Al", "Al", "Al", "Al", "Al", "Al", "Al", "Al", "Al", "Al", "Al", "Al", "Al", "Al", "Al", "Al", "Al", "Al", "Al", "Al", "Al", "Al", "Al", "Al"], "cell": [[8.470856, -2.823619, 0.0], [2.823619, 8.470856, 0.0], [0.0, 0.0, 20.58118]], "positions": [[8.565183, 2.751945, 16.665965], [2.83214, 2.741921, 16.671658], [2.912323, 5.524492, 16.624607], [8.498665, -2.867314, 16.381308], [8.556352, -0.023129, 16.694652], [9.983157, 4.156147, 18.559999], [4.322354, 4.124196, 18.569256], [7.114308, 1.350257, 18.564443], [1.459315, 1.306159, 18.576428], [9.965765, 1.33591, 18.649847], [8.553213, -2.919119, -0.010575], [8.532204, -0.095169, -0.013758], [8.554535, 2.744229, 7e-06], [2.915582, 2.692147, -0.022552], [2.938986, 5.559034, -0.015603], [1.462365, 1.287316, 1.997374], [10.011674, 1.284533, 1.870534], [10.03612, 4.158449, 1.987175], [4.321594, 4.118071, 1.993315], [7.107072, 1.315308, 1.994975], [2.811209, 2.719852, 3.915103], [2.975863, 5.516931, 3.987925], [5.550323, 2.676625, 4.086611], [8.549982, -0.062105, 3.899319], [8.701199, 2.65694, 3.724521], [3.056348, 6.636118, 14.245552], [8.077581, -0.76936, 14.257494], [7.540211, 3.260694, 14.28747], [9.834156, 1.482421, 14.533602], [3.663511, 2.638464, 14.221137], [7.855587, 1.272884, 12.354718], [1.608351, 2.406632, 12.356859], [9.534611, 3.481704, 12.344308], [3.285187, 4.633115, 12.339083], [5.590496, 2.955404, 12.257511], [9.804746, 1.540536, 10.341341], [3.577952, 2.653277, 10.343282], [3.042661, 6.625466, 10.34979], [8.106971, -0.697889, 10.352601], [7.561168, 3.260825, 10.315931], [3.253683, 4.642658, 8.331217], [8.420676, -2.65515, 8.40624], [7.850895, 1.239348, 8.369974], [1.634997, 2.409941, 8.316956], [9.572128, 3.539858, 8.377371], [8.130162, -0.697535, 6.410984], [7.567678, 3.275657, 6.156994], [9.986842, 1.381131, 6.021309], [3.709728, 2.60484, 6.392326], [2.978305, 6.676014, 6.403532], [2.919596, -0.0756, 16.666952], [8.479184, 5.561268, 16.672725], [5.737049, -0.125403, 16.622084], [5.681813, 2.77797, 16.383258], [5.732304, 5.619436, 16.693242], [4.338803, 1.329702, 18.552388], [7.142569, -1.523666, 18.566108], [4.293162, 6.996544, 18.561928], [7.10781, 4.129175, 18.583746], [4.317707, -1.4921, 18.647144], [5.725154, 2.718514, -0.001872], [5.715632, 5.553093, 0.004513], [2.900848, -0.087578, -0.009428], [8.553211, 5.52824, 0.000618], [5.746398, -0.100084, -0.011791], [7.117838, 4.108303, 2.005791], [4.328395, -1.502098, 1.939275], [4.316002, 1.29896, 1.990605], [7.150304, -1.528543, 2.002678], [4.320136, 6.982939, 2.027118], [8.53495, 5.541676, 3.901948], [5.737672, -0.150646, 3.973939], [0.050789, -0.066451, 4.219668], [5.773362, 5.582181, 3.909574], [2.92664, -0.086808, 3.941486], [5.880963, 0.989461, 14.243167], [5.257244, 4.873223, 14.252847], [1.891148, 0.439498, 14.295097], [4.186993, -1.346646, 14.534258], [9.30622, 5.460248, 14.21997], [5.037209, 6.91456, 12.368023], [7.258858, 5.225599, 12.34363], [3.888259, 0.660789, 12.356741], [6.108762, -1.012758, 12.338941], [-0.055504, 0.12764, 12.275698], [4.142171, -1.281295, 10.350434], [9.240681, 5.492332, 10.347146], [5.857263, 0.96672, 10.345692], [5.254517, 4.954951, 10.340915], [1.917368, 0.428877, 10.343135], [6.115307, -0.999433, 8.371472], [5.528656, 2.959572, 8.434263], [4.989125, 6.932618, 8.31048], [7.224373, 5.299791, 8.364606], [3.87115, 0.643274, 8.323811], [5.110444, 4.968037, 6.370314], [1.888454, 0.440762, 6.339006], [4.14263, -1.362761, 6.105255], [9.349036, 5.626523, 6.419304], [5.815452, 0.879272, 6.406848]]}}, {"cell": "Σ5(100) twist boundary with one Bi", "site": "in place of one Al, 0.5 Å from site 3, with like sites only 2.79 Å apart, 12 neighbours at 2.85–3.25 Å and the next at 3.81", "energy_from_the_grain_eV": -0.135, "k_mesh": [6, 6, 3], "energy_eV": -65904.7880952857, "stress_GPa": [[-1.1652, 0.0581, 0.2341], [0.0581, -1.1127, -0.3706], [0.2341, -0.3706, -1.0142]], "total_site_moment_bohr_magnetons": 0.0, "start_made_by": "relaxation in the learned potential PET-OMat", "start_angstrom": {"symbols": ["Al", "Al", "Al", "Al", "Al", "Al", "Al", "Al", "Al", "Al", "Al", "Al", "Al", "Al", "Al", "Al", "Al", "Al", "Al", "Al", "Al", "Al", "Al", "Al", "Al", "Al", "Al", "Al", "Al", "Al", "Al", "Al", "Al", "Al", "Al", "Al", "Al", "Al", "Al", "Al", "Al", "Al", "Bi", "Al", "Al", "Al", "Al", "Al", "Al", "Al", "Al", "Al", "Al", "Al", "Al", "Al", "Al", "Al", "Al", "Al", "Al", "Al", "Al", "Al", "Al", "Al", "Al", "Al", "Al", "Al", "Al", "Al", "Al", "Al", "Al", "Al", "Al", "Al", "Al", "Al", "Al", "Al", "Al", "Al", "Al", "Al", "Al", "Al", "Al", "Al", "Al", "Al", "Al", "Al", "Al", "Al", "Al", "Al", "Al", "Al"], "cell": [[8.470856, -2.823619, 0.0], [2.823619, 8.470856, 0.0], [0.0, 0.0, 20.58118]], "positions": [[8.580825, 2.736772, 16.688837], [2.847663, 2.727617, 16.691107], [2.939199, 5.516944, 16.617255], [8.488838, -2.860958, 16.416638], [8.589646, -0.032378, 16.716959], [10.005478, 4.146015, 18.564298], [4.336913, 4.123083, 18.575505], [7.130967, 1.334227, 18.577235], [1.482177, 1.296378, 18.603641], [9.999689, 1.332992, 18.655024], [8.574784, -2.941012, -0.000989], [8.569121, -0.103403, -0.001753], [8.577807, 2.726251, -0.010304], [2.939346, 2.689268, -0.006632], [2.960729, 5.55025, -0.004856], [1.519983, 1.261795, 1.982347], [10.034347, 1.31839, 1.907465], [10.032978, 4.11558, 2.012528], [4.36239, 4.106767, 1.99881], [7.141035, 1.303829, 1.979829], [2.894448, 2.707307, 3.885243], [3.018988, 5.535745, 3.9882], [5.652007, 2.633189, 4.087781], [8.624926, -0.076606, 3.821913], [8.613047, 2.670298, 3.86123], [3.045631, 6.657383, 14.258412], [8.059178, -0.737657, 14.282562], [7.543372, 3.278297, 14.326549], [9.829352, 1.468242, 14.538051], [3.658555, 2.657754, 14.240992], [7.835363, 1.294212, 12.350171], [1.595063, 2.410412, 12.387107], [9.529677, 3.503426, 12.375667], [3.282066, 4.65377, 12.363463], [5.576346, 2.9888, 12.300461], [9.812431, 1.551805, 10.403605], [3.566885, 2.674386, 10.389505], [3.049287, 6.66621, 10.378058], [8.080333, -0.682514, 10.373451], [7.524422, 3.326903, 10.398416], [3.146273, 4.662987, 8.332327], [8.418664, -2.594997, 8.402659], [7.859117, 1.470544, 7.934371], [1.669259, 2.325728, 8.328156], [9.583524, 3.720436, 8.449747], [8.081572, -0.891376, 6.208822], [7.36215, 3.679005, 5.946149], [9.986137, 1.357938, 5.876304], [3.631814, 2.598642, 6.395841], [2.926581, 6.656432, 6.413012], [2.936778, -0.085554, 16.689815], [8.493765, 5.551205, 16.689621], [5.766316, -0.128772, 16.613606], [5.667976, 2.789868, 16.414186], [5.764634, 5.619282, 16.71835], [4.360601, 1.318932, 18.563106], [7.161942, -1.527714, 18.577954], [4.307799, 6.98776, 18.57403], [7.125174, 4.119612, 18.601185], [4.352386, -1.494093, 18.656314], [5.730626, 2.709717, -0.00812], [5.741114, 5.548091, -0.002648], [2.936716, -0.10605, -0.002235], [8.582867, 5.513576, -0.000174], [5.774062, -0.11459, 0.00413], [7.144647, 4.092353, 1.964414], [4.357511, -1.535315, 1.94907], [4.362206, 1.26894, 2.001656], [7.1899, -1.572887, 1.981076], [4.353358, 6.961155, 2.023078], [8.541211, 5.477935, 3.918919], [5.812006, -0.240391, 3.936615], [0.067553, -0.097708, 4.179906], [5.815443, 5.527104, 3.922482], [2.975581, -0.128277, 3.952116], [5.868989, 1.02081, 14.251787], [5.244226, 4.896048, 14.291708], [1.886172, 0.460009, 14.337134], [4.186037, -1.346661, 14.539718], [9.311379, 5.488423, 14.241303], [5.028047, 6.935237, 12.390234], [7.238314, 5.248809, 12.392182], [3.871076, 0.673882, 12.368845], [6.089068, -0.985687, 12.364162], [-0.054995, 0.160859, 12.30488], [4.1208, -1.300955, 10.345569], [9.224491, 5.543077, 10.419881], [5.810522, 0.994095, 10.369187], [5.228758, 4.975402, 10.354743], [1.912469, 0.427733, 10.368134], [6.044361, -1.049967, 8.341357], [5.418801, 3.059036, 8.387463], [4.982541, 6.914916, 8.297098], [7.194381, 5.189071, 8.301914], [3.874893, 0.653778, 8.34985], [5.037917, 4.924505, 6.354068], [1.901168, 0.373, 6.329129], [4.113188, -1.474123, 6.118785], [9.28446, 5.515364, 6.429699], [5.620627, 0.854577, 6.256394]]}, "relaxed_by_dft_angstrom": {"symbols": ["Al", "Al", "Al", "Al", "Al", "Al", "Al", "Al", "Al", "Al", "Al", "Al", "Al", "Al", "Al", "Al", "Al", "Al", "Al", "Al", "Al", "Al", "Al", "Al", "Al", "Al", "Al", "Al", "Al", "Al", "Al", "Al", "Al", "Al", "Al", "Al", "Al", "Al", "Al", "Al", "Al", "Al", "Bi", "Al", "Al", "Al", "Al", "Al", "Al", "Al", "Al", "Al", "Al", "Al", "Al", "Al", "Al", "Al", "Al", "Al", "Al", "Al", "Al", "Al", "Al", "Al", "Al", "Al", "Al", "Al", "Al", "Al", "Al", "Al", "Al", "Al", "Al", "Al", "Al", "Al", "Al", "Al", "Al", "Al", "Al", "Al", "Al", "Al", "Al", "Al", "Al", "Al", "Al", "Al", "Al", "Al", "Al", "Al", "Al", "Al"], "cell": [[8.470856, -2.823619, 0.0], [2.823619, 8.470856, 0.0], [0.0, 0.0, 20.58118]], "positions": [[8.581965, 2.744843, 16.681327], [2.847736, 2.732142, 16.689266], [2.931929, 5.514565, 16.632413], [8.51432, -2.868829, 16.398314], [8.576721, -0.031301, 16.705029], [10.004734, 4.146652, 18.569863], [4.34047, 4.11564, 18.578939], [7.137458, 1.338636, 18.577558], [1.477117, 1.298218, 18.5954], [9.986807, 1.327148, 18.659945], [8.575524, -2.941561, 0.004034], [8.563291, -0.104308, 0.008364], [8.579522, 2.732211, 0.001166], [2.930777, 2.692233, 0.004358], [2.953419, 5.545957, 0.002278], [1.502728, 1.271018, 1.995218], [10.017305, 1.317443, 1.928722], [10.025301, 4.116651, 2.031242], [4.361126, 4.099563, 2.000372], [7.149775, 1.318895, 1.999275], [2.894723, 2.698413, 3.890034], [3.020594, 5.527156, 3.983611], [5.676218, 2.65042, 4.11844], [8.606122, -0.066792, 3.84788], [8.614585, 2.685572, 3.919119], [3.046721, 6.646368, 14.262975], [8.066414, -0.745778, 14.263151], [7.538155, 3.27167, 14.308357], [9.83005, 1.487759, 14.546026], [3.651307, 2.647252, 14.233306], [7.844698, 1.29106, 12.34763], [1.605271, 2.41018, 12.369406], [9.52932, 3.508766, 12.368756], [3.270116, 4.648086, 12.359594], [5.565859, 2.97251, 12.28289], [9.811544, 1.558326, 10.390724], [3.570968, 2.666861, 10.355188], [3.04144, 6.655931, 10.374607], [8.086302, -0.688938, 10.361817], [7.52646, 3.320087, 10.383849], [3.180923, 4.665035, 8.342589], [8.422422, -2.621693, 8.411133], [7.884805, 1.447966, 7.925686], [1.668011, 2.341534, 8.314557], [9.581257, 3.683617, 8.423819], [8.076645, -0.924221, 6.227892], [7.320117, 3.716164, 5.985679], [10.018039, 1.360402, 5.868566], [3.643327, 2.599128, 6.404932], [2.932544, 6.66793, 6.406869], [2.933056, -0.076767, 16.681412], [8.498466, 5.556536, 16.691017], [5.758044, -0.127698, 16.628532], [5.69351, 2.774699, 16.404106], [5.755877, 5.614297, 16.711869], [4.356475, 1.321994, 18.567742], [7.165896, -1.530064, 18.58036], [4.31014, 6.987054, 18.5723], [7.12808, 4.118827, 18.595796], [4.342149, -1.496293, 18.659365], [5.74543, 2.70907, 0.001223], [5.735463, 5.542564, 0.002988], [2.929576, -0.095976, -0.002169], [8.57941, 5.513068, 0.006591], [5.773985, -0.109997, 0.002854], [7.1496, 4.093035, 1.991794], [4.34782, -1.534969, 1.942183], [4.363152, 1.276696, 2.005538], [7.183739, -1.564572, 1.991217], [4.34145, 6.967189, 2.021515], [8.539533, 5.490349, 3.926672], [5.796053, -0.223354, 3.931147], [0.07573, -0.087051, 4.200568], [5.806198, 5.525945, 3.91862], [2.961198, -0.125451, 3.94342], [5.875528, 1.007583, 14.25067], [5.24499, 4.884157, 14.2808], [1.881841, 0.452775, 14.315903], [4.183329, -1.329615, 14.552025], [9.303845, 5.481252, 14.23668], [5.026187, 6.92715, 12.38803], [7.238418, 5.242135, 12.381277], [3.883735, 0.665443, 12.363949], [6.091476, -0.997474, 12.35694], [-0.065831, 0.156746, 12.286892], [4.122603, -1.295151, 10.350175], [9.214583, 5.528881, 10.380396], [5.826532, 0.979485, 10.356085], [5.225544, 4.96684, 10.349244], [1.920846, 0.431064, 10.363701], [6.052015, -1.048558, 8.327939], [5.4565, 3.053501, 8.371452], [4.981431, 6.927295, 8.31398], [7.193238, 5.230898, 8.313681], [3.878963, 0.649696, 8.336096], [5.005584, 4.96029, 6.355391], [1.913146, 0.381566, 6.338155], [4.118064, -1.459424, 6.085929], [9.259931, 5.489491, 6.447903], [5.644732, 0.868784, 6.262727]]}}], "run_times": ["r²SCAN equation of state in the DFT code (1 atoms): 5 s on 16 vCPUs (AMD EPYC).", "vibrations with the learned potential PET-OMat (108 atoms): 67 s on 16 vCPUs (Intel Xeon).", "search for sites, and vibrations, with the learned potential PET-OMat, 4 runs (88 to 108 atoms): 84 to 271 s each on 16 vCPUs (AMD EPYC, Intel Xeon).", "r²SCAN relaxation, 15 runs (88 to 108 atoms): 35 to 594 s each on 16 vCPUs (AMD EPYC, Intel Xeon).", "search for the boundary's structure with the learned potential PET-OMat, 3 runs (88 to 100 atoms): 37 to 52 s each on 16 vCPUs (Intel Xeon)."]}